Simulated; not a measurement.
{"series": "A free film of tetragonal (P4₂/nmc) Hf0.5Zr0.5O2 with (101) faces, 5 layers of cations thick, at its crystal's own lattice, with both faces ended alike", "what_changes": "the ending", "about": "These values are gathered from the members' own records, and the series may have further members that aren't given here. A pair of members is compared in the methods that have both. The methods disagree on it if two put it in opposite orders, each by more than any stated margin, and it's otherwise too close to tell if one is within that margin. Signs are counted likewise. A percentage is null where the mean size is within the margin. Agreement between methods doesn't show that they're right.", "quantities": [{"quantity": "the film's gap, in eV", "methods_and_checks": [{"for": ["bare"], "about": "Single points, in VASP unless another code is named, on r²SCAN+rVV10 structures that the learned potential PET-MAD searched, at 0 K with static nuclei. One-shot HSE06 is HSE06's energy and levels on r²SCAN+rVV10's orbitals, without self-consistency. The crystals' ionisation energies in HSE06, one-shot or self-consistent, against 9 from photoemission on oxides and GaN: 7% off on average (our mark is 10%), and 3 are too large in size; the changes between them are 71% off (mark 50%), and 24 of 27 go the right way. This missed our marks. A search with twice the effort, from another seed, found a lower form, by over 0.02 J/m², in 0 of 40 bare films that keep their phase. The largest gain was 0.00 J/m², or 0% of their mean surface energy. The records give the forms so found, but a film with no such start may have missed as much. One-shot gaps are wider than self-consistent ones by 10% in TiO2, 32% in CeO2, and within 5% of them in our other compounds that had both."}, {"for": ["1 × (H2O taken up) on each face", "2 × (H2O taken up) on each face", "3 × (H2O taken up) on each face", "4 × (H2O taken up) on each face", "5 × (H2O taken up) on each face", "6 × (H2O taken up) on each face", "1 × (HF taken up) on each face", "4 × (HF taken up) on each face", "1 × (HCl taken up) on each face", "3 × (HCl taken up) on each face", "1 × (NH3 taken up) on each face", "3 × (NH3 taken up) on each face", "2 × (O replaced by NH) on each face", "4 × (O replaced by NH) on each face"], "about": "Single points, in VASP unless another code is named, on r²SCAN+rVV10 structures that the learned potential PET-MAD searched, at 0 K with static nuclei. One-shot HSE06 is HSE06's energy and levels on r²SCAN+rVV10's orbitals, without self-consistency. The crystals' ionisation energies in HSE06, one-shot or self-consistent, against 9 from photoemission on oxides and GaN: 7% off on average (our mark is 10%), and 3 are too large in size; the changes between them are 71% off (mark 50%), and 24 of 27 go the right way. This missed our marks. A search with twice the effort, from another seed, found a lower form, by over 0.02 J/m², in 3 of 34 films with an ending or moved ions that keep their phase. The largest gain was 0.09 J/m², or 8% of their mean surface energy. The records give the forms so found, but a film with no such start may have missed as much. With hydrogen on the faces, the levels depend on which of several nearly tied arrangements is lowest. In 33 of our first 94 watered films with several forms, those within 0.1 eV of each other differed by over 0.5 eV in the vacuum's step, and by up to 1.9 eV, or 30% of an ionisation energy. One-shot gaps are wider than self-consistent ones by 10% in TiO2, 32% in CeO2, and within 5% of them in our other compounds that had both."}, {"for": ["1 × (O replaced by 2 F) on each face", "2 × (O replaced by 2 F) on each face", "4 × (O replaced by 2 F) on each face", "1 × (O replaced by 2 Cl) on each face", "1 × (3 O replaced by 2 N) on each face", "1 × (O added as a peroxide) on each face", "4 × (O added as a peroxide) on each face"], "about": "Single points, in VASP unless another code is named, on r²SCAN+rVV10 structures that the learned potential PET-MAD searched, at 0 K with static nuclei. One-shot HSE06 is HSE06's energy and levels on r²SCAN+rVV10's orbitals, without self-consistency. The crystals' ionisation energies in HSE06, one-shot or self-consistent, against 9 from photoemission on oxides and GaN: 7% off on average (our mark is 10%), and 3 are too large in size; the changes between them are 71% off (mark 50%), and 24 of 27 go the right way. This missed our marks. A search with twice the effort, from another seed, found a lower form, by over 0.02 J/m², in 3 of 34 films with an ending or moved ions that keep their phase. The largest gain was 0.09 J/m², or 8% of their mean surface energy. The records give the forms so found, but a film with no such start may have missed as much. One-shot gaps are wider than self-consistent ones by 10% in TiO2, 32% in CeO2, and within 5% of them in our other compounds that had both."}], "members": [{"member": "bare", "note": "A film that we count as having left this phase is 0.03 J/m² lower in r²SCAN+rVV10.", "r²SCAN+rVV10": 4.38, "one-shot HSE06": 5.63}, {"member": "1 × (H2O taken up) on each face", "note": "The bare film that its change counts from is only metastable, 0.03 J/m² over one that has left the phase, in r²SCAN+rVV10.", "r²SCAN+rVV10": 4.62, "one-shot HSE06": 5.9}, {"member": "2 × (H2O taken up) on each face", "note": "A film that we count as having left this phase is 0.03 J/m² lower in r²SCAN+rVV10. The bare film that its change counts from is only metastable, 0.03 J/m² over one that has left the phase, in r²SCAN+rVV10.", "r²SCAN+rVV10": 4.86, "one-shot HSE06": 6.19}, {"member": "3 × (H2O taken up) on each face", "note": "A film that we count as having left this phase is 0.09 J/m² lower in r²SCAN+rVV10. The bare film that its change counts from is only metastable, 0.03 J/m² over one that has left the phase, in r²SCAN+rVV10.", "r²SCAN+rVV10": 4.99, "one-shot HSE06": 6.24}, {"member": "4 × (H2O taken up) on each face", "note": "A film that we count as having left this phase is 0.07 J/m² lower in r²SCAN+rVV10. The bare film that its change counts from is only metastable, 0.03 J/m² over one that has left the phase, in r²SCAN+rVV10.", "r²SCAN+rVV10": 4.8, "one-shot HSE06": 5.58}, {"member": "5 × (H2O taken up) on each face", "note": "A film that we count as having left this phase is 0.05 J/m² lower in r²SCAN+rVV10. The bare film that its change counts from is only metastable, 0.03 J/m² over one that has left the phase, in r²SCAN+rVV10. Some of its molecules are on no cation, and its levels depend on how those are turned, so they aren't compared."}, {"member": "6 × (H2O taken up) on each face", "note": "The bare film that its change counts from is only metastable, 0.03 J/m² over one that has left the phase, in r²SCAN+rVV10. Some of its molecules are on no cation, and its levels depend on how those are turned, so they aren't compared."}, {"member": "1 × (HF taken up) on each face", "note": "The bare film that its change counts from is only metastable, 0.03 J/m² over one that has left the phase, in r²SCAN+rVV10.", "r²SCAN+rVV10": 4.71, "one-shot HSE06": 5.97}, {"member": "4 × (HF taken up) on each face", "note": "A film that we count as having left this phase is 0.02 J/m² lower in r²SCAN+rVV10. The bare film that its change counts from is only metastable, 0.03 J/m² over one that has left the phase, in r²SCAN+rVV10.", "r²SCAN+rVV10": 4.91, "one-shot HSE06": 6.15}, {"member": "1 × (HCl taken up) on each face", "note": "The bare film that its change counts from is only metastable, 0.03 J/m² over one that has left the phase, in r²SCAN+rVV10.", "r²SCAN+rVV10": 4.4, "one-shot HSE06": 5.57}, {"member": "3 × (HCl taken up) on each face", "note": "A film that we count as having left this phase is 0.04 J/m² lower in r²SCAN+rVV10. The bare film that its change counts from is only metastable, 0.03 J/m² over one that has left the phase, in r²SCAN+rVV10.", "r²SCAN+rVV10": 4.03, "one-shot HSE06": 5.17}, {"member": "1 × (NH3 taken up) on each face", "note": "A film that we count as having left this phase is 0.06 J/m² lower in r²SCAN+rVV10. The bare film that its change counts from is only metastable, 0.03 J/m² over one that has left the phase, in r²SCAN+rVV10.", "r²SCAN+rVV10": 4.4, "one-shot HSE06": 5.62}, {"member": "3 × (NH3 taken up) on each face", "note": "A film that we count as having left this phase is 0.04 J/m² lower in r²SCAN+rVV10. The bare film that its change counts from is only metastable, 0.03 J/m² over one that has left the phase, in r²SCAN+rVV10.", "r²SCAN+rVV10": 3.72, "one-shot HSE06": 4.39}, {"member": "1 × (O replaced by 2 F) on each face", "note": "The bare film that its change counts from is only metastable, 0.03 J/m² over one that has left the phase, in r²SCAN+rVV10.", "r²SCAN+rVV10": 4.72, "one-shot HSE06": 5.97}, {"member": "2 × (O replaced by 2 F) on each face", "note": "The bare film that its change counts from is only metastable, 0.03 J/m² over one that has left the phase, in r²SCAN+rVV10.", "r²SCAN+rVV10": 5.01, "one-shot HSE06": 6.26}, {"member": "4 × (O replaced by 2 F) on each face", "note": "A film that we count as having left this phase is 0.09 J/m² lower in r²SCAN+rVV10. The lowest form with which it passes our marks differs from those of the like films of HfO2 and ZrO2. The bare film that its change counts from is only metastable, 0.03 J/m² over one that has left the phase, in r²SCAN+rVV10.", "r²SCAN+rVV10": 4.56, "one-shot HSE06": 5.8}, {"member": "1 × (O replaced by 2 Cl) on each face", "note": "The bare film that its change counts from is only metastable, 0.03 J/m² over one that has left the phase, in r²SCAN+rVV10.", "r²SCAN+rVV10": 4.04, "one-shot HSE06": 5.23}, {"member": "2 × (O replaced by NH) on each face", "note": "A film that we count as having left this phase is 0.03 J/m² lower in r²SCAN+rVV10. The bare film that its change counts from is only metastable, 0.03 J/m² over one that has left the phase, in r²SCAN+rVV10.", "r²SCAN+rVV10": 3.66, "one-shot HSE06": 4.75}, {"member": "4 × (O replaced by NH) on each face", "note": "The bare film that its change counts from is only metastable, 0.03 J/m² over one that has left the phase, in r²SCAN+rVV10.", "r²SCAN+rVV10": 4.12, "one-shot HSE06": 5.16}, {"member": "1 × (3 O replaced by 2 N) on each face", "note": "A film that we count as having left this phase is 0.03 J/m² lower in r²SCAN+rVV10. The bare film that its change counts from is only metastable, 0.03 J/m² over one that has left the phase, in r²SCAN+rVV10.", "r²SCAN+rVV10": 3.84, "one-shot HSE06": 4.84}, {"member": "1 × (O added as a peroxide) on each face", "note": "The bare film that its change counts from is only metastable, 0.03 J/m² over one that has left the phase, in r²SCAN+rVV10.", "r²SCAN+rVV10": 3.42, "one-shot HSE06": 4.83}, {"member": "4 × (O added as a peroxide) on each face", "note": "A film that we count as having left this phase is 0.08 J/m² lower in r²SCAN+rVV10. The bare film that its change counts from is only metastable, 0.03 J/m² over one that has left the phase, in r²SCAN+rVV10.", "r²SCAN+rVV10": 3.19, "one-shot HSE06": 4.67}], "agreement": {"margin": 0.05, "one-shot HSE06 against r²SCAN+rVV10": {"on_each_member's_sign": {"agree": 20, "disagree": 0}, "on_each_pair's_order": {"agree": 168, "disagree": 9, "too_close_to_tell": 13}, "mean_difference": 1.18, "mean_absolute_difference_as_percent_of_the_mean_size": 27.3, "mean_absolute_difference_in_changes_between_members_as_percent_of_their_mean_size": 31.8}}}, {"quantity": "the crystal's ionisation energy through the film's faces, as their mean, in eV", "methods_and_checks": [{"for": ["bare"], "about": "Single points, in VASP unless another code is named, on r²SCAN+rVV10 structures that the learned potential PET-MAD searched, at 0 K with static nuclei. One-shot HSE06 is HSE06's energy and levels on r²SCAN+rVV10's orbitals, without self-consistency. The crystals' ionisation energies in HSE06, one-shot or self-consistent, against 9 from photoemission on oxides and GaN: 7% off on average (our mark is 10%), and 3 are too large in size; the changes between them are 71% off (mark 50%), and 24 of 27 go the right way. This missed our marks. A search with twice the effort, from another seed, found a lower form, by over 0.02 J/m², in 0 of 40 bare films that keep their phase. The largest gain was 0.00 J/m², or 0% of their mean surface energy. The records give the forms so found, but a film with no such start may have missed as much. One-shot gaps are wider than self-consistent ones by 10% in TiO2, 32% in CeO2, and within 5% of them in our other compounds that had both."}, {"for": ["1 × (H2O taken up) on each face", "2 × (H2O taken up) on each face", "3 × (H2O taken up) on each face", "4 × (H2O taken up) on each face", "5 × (H2O taken up) on each face", "6 × (H2O taken up) on each face", "1 × (HF taken up) on each face", "4 × (HF taken up) on each face", "1 × (HCl taken up) on each face", "3 × (HCl taken up) on each face", "1 × (NH3 taken up) on each face", "3 × (NH3 taken up) on each face", "2 × (O replaced by NH) on each face", "4 × (O replaced by NH) on each face"], "about": "Single points, in VASP unless another code is named, on r²SCAN+rVV10 structures that the learned potential PET-MAD searched, at 0 K with static nuclei. One-shot HSE06 is HSE06's energy and levels on r²SCAN+rVV10's orbitals, without self-consistency. The crystals' ionisation energies in HSE06, one-shot or self-consistent, against 9 from photoemission on oxides and GaN: 7% off on average (our mark is 10%), and 3 are too large in size; the changes between them are 71% off (mark 50%), and 24 of 27 go the right way. This missed our marks. A search with twice the effort, from another seed, found a lower form, by over 0.02 J/m², in 3 of 34 films with an ending or moved ions that keep their phase. The largest gain was 0.09 J/m², or 8% of their mean surface energy. The records give the forms so found, but a film with no such start may have missed as much. With hydrogen on the faces, the levels depend on which of several nearly tied arrangements is lowest. In 33 of our first 94 watered films with several forms, those within 0.1 eV of each other differed by over 0.5 eV in the vacuum's step, and by up to 1.9 eV, or 30% of an ionisation energy. One-shot gaps are wider than self-consistent ones by 10% in TiO2, 32% in CeO2, and within 5% of them in our other compounds that had both."}, {"for": ["1 × (O replaced by 2 F) on each face", "2 × (O replaced by 2 F) on each face", "4 × (O replaced by 2 F) on each face", "1 × (O replaced by 2 Cl) on each face", "1 × (3 O replaced by 2 N) on each face", "1 × (O added as a peroxide) on each face", "4 × (O added as a peroxide) on each face"], "about": "Single points, in VASP unless another code is named, on r²SCAN+rVV10 structures that the learned potential PET-MAD searched, at 0 K with static nuclei. One-shot HSE06 is HSE06's energy and levels on r²SCAN+rVV10's orbitals, without self-consistency. The crystals' ionisation energies in HSE06, one-shot or self-consistent, against 9 from photoemission on oxides and GaN: 7% off on average (our mark is 10%), and 3 are too large in size; the changes between them are 71% off (mark 50%), and 24 of 27 go the right way. This missed our marks. A search with twice the effort, from another seed, found a lower form, by over 0.02 J/m², in 3 of 34 films with an ending or moved ions that keep their phase. The largest gain was 0.09 J/m², or 8% of their mean surface energy. The records give the forms so found, but a film with no such start may have missed as much. One-shot gaps are wider than self-consistent ones by 10% in TiO2, 32% in CeO2, and within 5% of them in our other compounds that had both."}], "members": [{"member": "bare", "note": "A film that we count as having left this phase is 0.03 J/m² lower in r²SCAN+rVV10.", "r²SCAN+rVV10": 7.64, "one-shot HSE06": 8.34}, {"member": "1 × (H2O taken up) on each face", "note": "The bare film that its change counts from is only metastable, 0.03 J/m² over one that has left the phase, in r²SCAN+rVV10.", "r²SCAN+rVV10": 7.23, "one-shot HSE06": 7.93}, {"member": "2 × (H2O taken up) on each face", "note": "A film that we count as having left this phase is 0.03 J/m² lower in r²SCAN+rVV10. The bare film that its change counts from is only metastable, 0.03 J/m² over one that has left the phase, in r²SCAN+rVV10.", "r²SCAN+rVV10": 7.08, "one-shot HSE06": 7.78}, {"member": "3 × (H2O taken up) on each face", "note": "A film that we count as having left this phase is 0.09 J/m² lower in r²SCAN+rVV10. The bare film that its change counts from is only metastable, 0.03 J/m² over one that has left the phase, in r²SCAN+rVV10.", "r²SCAN+rVV10": 6.48, "one-shot HSE06": 7.18}, {"member": "4 × (H2O taken up) on each face", "note": "A film that we count as having left this phase is 0.07 J/m² lower in r²SCAN+rVV10. The bare film that its change counts from is only metastable, 0.03 J/m² over one that has left the phase, in r²SCAN+rVV10.", "r²SCAN+rVV10": 5.78, "one-shot HSE06": 6.49}, {"member": "5 × (H2O taken up) on each face", "note": "A film that we count as having left this phase is 0.05 J/m² lower in r²SCAN+rVV10. The bare film that its change counts from is only metastable, 0.03 J/m² over one that has left the phase, in r²SCAN+rVV10. Some of its molecules are on no cation, and its levels depend on how those are turned, so they aren't compared."}, {"member": "6 × (H2O taken up) on each face", "note": "The bare film that its change counts from is only metastable, 0.03 J/m² over one that has left the phase, in r²SCAN+rVV10. Some of its molecules are on no cation, and its levels depend on how those are turned, so they aren't compared."}, {"member": "1 × (HF taken up) on each face", "note": "The bare film that its change counts from is only metastable, 0.03 J/m² over one that has left the phase, in r²SCAN+rVV10.", "r²SCAN+rVV10": 7.85, "one-shot HSE06": 8.56}, {"member": "4 × (HF taken up) on each face", "note": "A film that we count as having left this phase is 0.02 J/m² lower in r²SCAN+rVV10. The bare film that its change counts from is only metastable, 0.03 J/m² over one that has left the phase, in r²SCAN+rVV10.", "r²SCAN+rVV10": 6.91, "one-shot HSE06": 7.61}, {"member": "1 × (HCl taken up) on each face", "note": "The bare film that its change counts from is only metastable, 0.03 J/m² over one that has left the phase, in r²SCAN+rVV10.", "r²SCAN+rVV10": 8.14, "one-shot HSE06": 8.84}, {"member": "3 × (HCl taken up) on each face", "note": "A film that we count as having left this phase is 0.04 J/m² lower in r²SCAN+rVV10. The bare film that its change counts from is only metastable, 0.03 J/m² over one that has left the phase, in r²SCAN+rVV10.", "r²SCAN+rVV10": 8.44, "one-shot HSE06": 9.14}, {"member": "1 × (NH3 taken up) on each face", "note": "A film that we count as having left this phase is 0.06 J/m² lower in r²SCAN+rVV10. The bare film that its change counts from is only metastable, 0.03 J/m² over one that has left the phase, in r²SCAN+rVV10.", "r²SCAN+rVV10": 6.2, "one-shot HSE06": 6.9}, {"member": "3 × (NH3 taken up) on each face", "note": "A film that we count as having left this phase is 0.04 J/m² lower in r²SCAN+rVV10. The bare film that its change counts from is only metastable, 0.03 J/m² over one that has left the phase, in r²SCAN+rVV10.", "r²SCAN+rVV10": 5.18, "one-shot HSE06": 5.89}, {"member": "1 × (O replaced by 2 F) on each face", "note": "The bare film that its change counts from is only metastable, 0.03 J/m² over one that has left the phase, in r²SCAN+rVV10.", "r²SCAN+rVV10": 8.42, "one-shot HSE06": 9.12}, {"member": "2 × (O replaced by 2 F) on each face", "note": "The bare film that its change counts from is only metastable, 0.03 J/m² over one that has left the phase, in r²SCAN+rVV10.", "r²SCAN+rVV10": 9.17, "one-shot HSE06": 9.87}, {"member": "4 × (O replaced by 2 F) on each face", "note": "A film that we count as having left this phase is 0.09 J/m² lower in r²SCAN+rVV10. The lowest form with which it passes our marks differs from those of the like films of HfO2 and ZrO2. The bare film that its change counts from is only metastable, 0.03 J/m² over one that has left the phase, in r²SCAN+rVV10.", "r²SCAN+rVV10": 9.38, "one-shot HSE06": 10.08}, {"member": "1 × (O replaced by 2 Cl) on each face", "note": "The bare film that its change counts from is only metastable, 0.03 J/m² over one that has left the phase, in r²SCAN+rVV10.", "r²SCAN+rVV10": 8.7, "one-shot HSE06": 9.4}, {"member": "2 × (O replaced by NH) on each face", "note": "A film that we count as having left this phase is 0.03 J/m² lower in r²SCAN+rVV10. The bare film that its change counts from is only metastable, 0.03 J/m² over one that has left the phase, in r²SCAN+rVV10.", "r²SCAN+rVV10": 6.69, "one-shot HSE06": 7.39}, {"member": "4 × (O replaced by NH) on each face", "note": "The bare film that its change counts from is only metastable, 0.03 J/m² over one that has left the phase, in r²SCAN+rVV10.", "r²SCAN+rVV10": 5.93, "one-shot HSE06": 6.63}, {"member": "1 × (3 O replaced by 2 N) on each face", "note": "A film that we count as having left this phase is 0.03 J/m² lower in r²SCAN+rVV10. The bare film that its change counts from is only metastable, 0.03 J/m² over one that has left the phase, in r²SCAN+rVV10.", "r²SCAN+rVV10": 7.31, "one-shot HSE06": 8.01}, {"member": "1 × (O added as a peroxide) on each face", "note": "The bare film that its change counts from is only metastable, 0.03 J/m² over one that has left the phase, in r²SCAN+rVV10.", "r²SCAN+rVV10": 8.25, "one-shot HSE06": 8.95}, {"member": "4 × (O added as a peroxide) on each face", "note": "A film that we count as having left this phase is 0.08 J/m² lower in r²SCAN+rVV10. The bare film that its change counts from is only metastable, 0.03 J/m² over one that has left the phase, in r²SCAN+rVV10.", "r²SCAN+rVV10": 7.93, "one-shot HSE06": 8.63}], "agreement": {"margin": 0.05, "one-shot HSE06 against r²SCAN+rVV10": {"on_each_member's_sign": {"agree": 20, "disagree": 0}, "on_each_pair's_order": {"agree": 189, "disagree": 0, "too_close_to_tell": 1}, "mean_difference": 0.702, "mean_absolute_difference_as_percent_of_the_mean_size": 9.4, "mean_absolute_difference_in_changes_between_members_as_percent_of_their_mean_size": 0.2}}}, {"quantity": "the mean surface stress, in N/m", "methods_and_checks": [{"for": ["bare"], "about": "Single points, in VASP unless another code is named, on r²SCAN+rVV10 structures that the learned potential PET-MAD searched, at 0 K with static nuclei. One-shot HSE06 is HSE06's energy and levels on r²SCAN+rVV10's orbitals, without self-consistency. It hasn't been checked against measurements. A search with twice the effort, from another seed, found a lower form, by over 0.02 J/m², in 0 of 40 bare films that keep their phase. The largest gain was 0.00 J/m², or 0% of their mean surface energy. The records give the forms so found, but a film with no such start may have missed as much."}, {"for": ["1 × (H2O taken up) on each face", "2 × (H2O taken up) on each face", "3 × (H2O taken up) on each face", "4 × (H2O taken up) on each face", "5 × (H2O taken up) on each face", "6 × (H2O taken up) on each face", "1 × (HF taken up) on each face", "4 × (HF taken up) on each face", "1 × (HCl taken up) on each face", "3 × (HCl taken up) on each face", "1 × (NH3 taken up) on each face", "3 × (NH3 taken up) on each face", "1 × (O replaced by 2 F) on each face", "2 × (O replaced by 2 F) on each face", "4 × (O replaced by 2 F) on each face", "1 × (O replaced by 2 Cl) on each face", "2 × (O replaced by NH) on each face", "4 × (O replaced by NH) on each face", "1 × (3 O replaced by 2 N) on each face", "1 × (O added as a peroxide) on each face", "4 × (O added as a peroxide) on each face"], "about": "Single points, in VASP unless another code is named, on r²SCAN+rVV10 structures that the learned potential PET-MAD searched, at 0 K with static nuclei. One-shot HSE06 is HSE06's energy and levels on r²SCAN+rVV10's orbitals, without self-consistency. It hasn't been checked against measurements. A search with twice the effort, from another seed, found a lower form, by over 0.02 J/m², in 3 of 34 films with an ending or moved ions that keep their phase. The largest gain was 0.09 J/m², or 8% of their mean surface energy. The records give the forms so found, but a film with no such start may have missed as much."}], "members": [{"member": "bare", "note": "A film that we count as having left this phase is 0.03 J/m² lower in r²SCAN+rVV10.", "r²SCAN+rVV10": 5.32}, {"member": "1 × (H2O taken up) on each face", "note": "The bare film that its change counts from is only metastable, 0.03 J/m² over one that has left the phase, in r²SCAN+rVV10.", "r²SCAN+rVV10": 2.69}, {"member": "2 × (H2O taken up) on each face", "note": "A film that we count as having left this phase is 0.03 J/m² lower in r²SCAN+rVV10. The bare film that its change counts from is only metastable, 0.03 J/m² over one that has left the phase, in r²SCAN+rVV10.", "r²SCAN+rVV10": 3.19}, {"member": "3 × (H2O taken up) on each face", "note": "A film that we count as having left this phase is 0.09 J/m² lower in r²SCAN+rVV10. The bare film that its change counts from is only metastable, 0.03 J/m² over one that has left the phase, in r²SCAN+rVV10.", "r²SCAN+rVV10": 1.22}, {"member": "4 × (H2O taken up) on each face", "note": "A film that we count as having left this phase is 0.07 J/m² lower in r²SCAN+rVV10. The bare film that its change counts from is only metastable, 0.03 J/m² over one that has left the phase, in r²SCAN+rVV10.", "r²SCAN+rVV10": -0.24}, {"member": "5 × (H2O taken up) on each face", "note": "A film that we count as having left this phase is 0.05 J/m² lower in r²SCAN+rVV10. The bare film that its change counts from is only metastable, 0.03 J/m² over one that has left the phase, in r²SCAN+rVV10. Some of its molecules are on no cation, and its levels depend on how those are turned, so they aren't compared.", "r²SCAN+rVV10": -0.43}, {"member": "6 × (H2O taken up) on each face", "note": "The bare film that its change counts from is only metastable, 0.03 J/m² over one that has left the phase, in r²SCAN+rVV10. Some of its molecules are on no cation, and its levels depend on how those are turned, so they aren't compared.", "r²SCAN+rVV10": 0.19}, {"member": "1 × (HF taken up) on each face", "note": "The bare film that its change counts from is only metastable, 0.03 J/m² over one that has left the phase, in r²SCAN+rVV10.", "r²SCAN+rVV10": 2.67}, {"member": "4 × (HF taken up) on each face", "note": "A film that we count as having left this phase is 0.02 J/m² lower in r²SCAN+rVV10. The bare film that its change counts from is only metastable, 0.03 J/m² over one that has left the phase, in r²SCAN+rVV10.", "r²SCAN+rVV10": -1.08}, {"member": "1 × (HCl taken up) on each face", "note": "The bare film that its change counts from is only metastable, 0.03 J/m² over one that has left the phase, in r²SCAN+rVV10.", "r²SCAN+rVV10": 3.17}, {"member": "3 × (HCl taken up) on each face", "note": "A film that we count as having left this phase is 0.04 J/m² lower in r²SCAN+rVV10. The bare film that its change counts from is only metastable, 0.03 J/m² over one that has left the phase, in r²SCAN+rVV10.", "r²SCAN+rVV10": -0.12}, {"member": "1 × (NH3 taken up) on each face", "note": "A film that we count as having left this phase is 0.06 J/m² lower in r²SCAN+rVV10. The bare film that its change counts from is only metastable, 0.03 J/m² over one that has left the phase, in r²SCAN+rVV10.", "r²SCAN+rVV10": 2.93}, {"member": "3 × (NH3 taken up) on each face", "note": "A film that we count as having left this phase is 0.04 J/m² lower in r²SCAN+rVV10. The bare film that its change counts from is only metastable, 0.03 J/m² over one that has left the phase, in r²SCAN+rVV10.", "r²SCAN+rVV10": -0.77}, {"member": "1 × (O replaced by 2 F) on each face", "note": "The bare film that its change counts from is only metastable, 0.03 J/m² over one that has left the phase, in r²SCAN+rVV10.", "r²SCAN+rVV10": 3.09}, {"member": "2 × (O replaced by 2 F) on each face", "note": "The bare film that its change counts from is only metastable, 0.03 J/m² over one that has left the phase, in r²SCAN+rVV10.", "r²SCAN+rVV10": 2.48}, {"member": "4 × (O replaced by 2 F) on each face", "note": "A film that we count as having left this phase is 0.09 J/m² lower in r²SCAN+rVV10. The lowest form with which it passes our marks differs from those of the like films of HfO2 and ZrO2. The bare film that its change counts from is only metastable, 0.03 J/m² over one that has left the phase, in r²SCAN+rVV10.", "r²SCAN+rVV10": -0.13}, {"member": "1 × (O replaced by 2 Cl) on each face", "note": "The bare film that its change counts from is only metastable, 0.03 J/m² over one that has left the phase, in r²SCAN+rVV10.", "r²SCAN+rVV10": 2.22}, {"member": "2 × (O replaced by NH) on each face", "note": "A film that we count as having left this phase is 0.03 J/m² lower in r²SCAN+rVV10. The bare film that its change counts from is only metastable, 0.03 J/m² over one that has left the phase, in r²SCAN+rVV10.", "r²SCAN+rVV10": 5.2}, {"member": "4 × (O replaced by NH) on each face", "note": "The bare film that its change counts from is only metastable, 0.03 J/m² over one that has left the phase, in r²SCAN+rVV10.", "r²SCAN+rVV10": 1.98}, {"member": "1 × (3 O replaced by 2 N) on each face", "note": "A film that we count as having left this phase is 0.03 J/m² lower in r²SCAN+rVV10. The bare film that its change counts from is only metastable, 0.03 J/m² over one that has left the phase, in r²SCAN+rVV10.", "r²SCAN+rVV10": 4.46}, {"member": "1 × (O added as a peroxide) on each face", "note": "The bare film that its change counts from is only metastable, 0.03 J/m² over one that has left the phase, in r²SCAN+rVV10.", "r²SCAN+rVV10": 3.23}, {"member": "4 × (O added as a peroxide) on each face", "note": "A film that we count as having left this phase is 0.08 J/m² lower in r²SCAN+rVV10. The bare film that its change counts from is only metastable, 0.03 J/m² over one that has left the phase, in r²SCAN+rVV10.", "r²SCAN+rVV10": -1.3}]}, {"quantity": "the mean surface energy of its two faces, against free H2O at 0 K, in J/m²", "methods_and_checks": ["Single points, in VASP unless another code is named, on r²SCAN+rVV10 structures that the learned potential PET-MAD searched, at 0 K with static nuclei. One-shot HSE06 is HSE06's energy and levels on r²SCAN+rVV10's orbitals, without self-consistency. r²SCAN+rVV10's adsorption energies of water, with no vibrations, against 10 heats measured on oxides' powders: 39% off on average (our mark is 25%), and 10 are too large in size; the changes between them are 59% off (mark 50%), and 26 of 33 go the right way. This missed our marks. r²SCAN+rVV10's adsorption energies of water and ammonia, with no vibrations, against 6 from thermal desorption off single faces of TiO2 and MgO: 24% off on average (our mark is 25%), and 5 are too large in size; the changes between them are 40% off (mark 50%), and 6 of 6 go the right way. This met our marks. r²SCAN+rVV10's surface energies with water, against 7 measured on powders: 62% off on average (our mark is 25%), and 0 are too large in size; the changes between them are 92% off (mark 50%), and 13 of 17 go the right way. This missed our marks. A search with twice the effort, from another seed, found a lower form, by over 0.02 J/m², in 3 of 34 films with an ending or moved ions that keep their phase. The largest gain was 0.09 J/m², or 8% of their mean surface energy. The records give the forms so found, but a film with no such start may have missed as much."], "members": [{"member": "1 × (H2O taken up) on each face", "note": "The bare film that its change counts from is only metastable, 0.03 J/m² over one that has left the phase, in r²SCAN+rVV10.", "r²SCAN+rVV10": 0.864, "r²SCAN": 0.669, "PBEsol": 0.624, "LDA": 0.724, "one-shot HSE06": 0.606}, {"member": "2 × (H2O taken up) on each face", "note": "A film that we count as having left this phase is 0.03 J/m² lower in r²SCAN+rVV10. The bare film that its change counts from is only metastable, 0.03 J/m² over one that has left the phase, in r²SCAN+rVV10.", "r²SCAN+rVV10": 0.429, "r²SCAN": 0.264, "PBEsol": 0.277, "LDA": 0.301, "one-shot HSE06": 0.272}, {"member": "3 × (H2O taken up) on each face", "note": "A film that we count as having left this phase is 0.09 J/m² lower in r²SCAN+rVV10. The bare film that its change counts from is only metastable, 0.03 J/m² over one that has left the phase, in r²SCAN+rVV10.", "r²SCAN+rVV10": 0.037, "r²SCAN": -0.07, "PBEsol": -0.067, "LDA": -0.202, "one-shot HSE06": -0.005}, {"member": "4 × (H2O taken up) on each face", "note": "A film that we count as having left this phase is 0.07 J/m² lower in r²SCAN+rVV10. The bare film that its change counts from is only metastable, 0.03 J/m² over one that has left the phase, in r²SCAN+rVV10.", "r²SCAN+rVV10": -0.289, "r²SCAN": -0.322, "PBEsol": -0.34, "LDA": -0.66, "one-shot HSE06": -0.177}, {"member": "5 × (H2O taken up) on each face", "note": "A film that we count as having left this phase is 0.05 J/m² lower in r²SCAN+rVV10. The bare film that its change counts from is only metastable, 0.03 J/m² over one that has left the phase, in r²SCAN+rVV10. Some of its molecules are on no cation, and its levels depend on how those are turned, so they aren't compared.", "r²SCAN+rVV10": -0.561, "r²SCAN": -0.561, "PBEsol": -0.614, "LDA": -1.045, "one-shot HSE06": -0.379}, {"member": "6 × (H2O taken up) on each face", "note": "The bare film that its change counts from is only metastable, 0.03 J/m² over one that has left the phase, in r²SCAN+rVV10. Some of its molecules are on no cation, and its levels depend on how those are turned, so they aren't compared.", "r²SCAN+rVV10": -0.866, "r²SCAN": -0.82, "PBEsol": -0.914, "LDA": -1.461, "one-shot HSE06": -0.593}], "agreement": {"margin": 0.02, "all methods": {"on_each_member's_sign": {"agree": 5, "disagree": 1}, "on_each_pair's_order": {"agree": 15, "disagree": 0}}, "r²SCAN against r²SCAN+rVV10": {"on_each_member's_sign": {"agree": 5, "disagree": 1}, "on_each_pair's_order": {"agree": 15, "disagree": 0}, "mean_difference": -0.0757, "mean_absolute_difference_as_percent_of_the_mean_size": 17.9, "mean_absolute_difference_in_changes_between_members_as_percent_of_their_mean_size": 14.9}, "PBEsol against r²SCAN+rVV10": {"on_each_member's_sign": {"agree": 5, "disagree": 1}, "on_each_pair's_order": {"agree": 15, "disagree": 0}, "mean_difference": -0.108, "mean_absolute_difference_as_percent_of_the_mean_size": 21.3, "mean_absolute_difference_in_changes_between_members_as_percent_of_their_mean_size": 11.0}, "LDA against r²SCAN+rVV10": {"on_each_member's_sign": {"agree": 5, "disagree": 1}, "on_each_pair's_order": {"agree": 15, "disagree": 0}, "mean_difference": -0.326, "mean_absolute_difference_as_percent_of_the_mean_size": 64.2, "mean_absolute_difference_in_changes_between_members_as_percent_of_their_mean_size": 29.3}, "one-shot HSE06 against r²SCAN+rVV10": {"on_each_member's_sign": {"agree": 5, "disagree": 0, "too_close_to_tell": 1}, "on_each_pair's_order": {"agree": 15, "disagree": 0}, "mean_difference": 0.0183, "mean_absolute_difference_as_percent_of_the_mean_size": 33.6, "mean_absolute_difference_in_changes_between_members_as_percent_of_their_mean_size": 32.0}}}, {"quantity": "the film's energy over the compound's usual crystal, against free H2O at 0 K, in meV per cation", "methods_and_checks": ["Single points, in VASP unless another code is named, on r²SCAN+rVV10 structures that the learned potential PET-MAD searched, at 0 K with static nuclei. One-shot HSE06 is HSE06's energy and levels on r²SCAN+rVV10's orbitals, without self-consistency. r²SCAN+rVV10's adsorption energies of water, with no vibrations, against 10 heats measured on oxides' powders: 39% off on average (our mark is 25%), and 10 are too large in size; the changes between them are 59% off (mark 50%), and 26 of 33 go the right way. This missed our marks. r²SCAN+rVV10's adsorption energies of water and ammonia, with no vibrations, against 6 from thermal desorption off single faces of TiO2 and MgO: 24% off on average (our mark is 25%), and 5 are too large in size; the changes between them are 40% off (mark 50%), and 6 of 6 go the right way. This met our marks. r²SCAN+rVV10's surface energies with water, against 7 measured on powders: 62% off on average (our mark is 25%), and 0 are too large in size; the changes between them are 92% off (mark 50%), and 13 of 17 go the right way. This missed our marks. A search with twice the effort, from another seed, found a lower form, by over 0.02 J/m², in 3 of 34 films with an ending or moved ions that keep their phase. The largest gain was 0.09 J/m², or 8% of their mean surface energy. The records give the forms so found, but a film with no such start may have missed as much."], "members": [{"member": "1 × (H2O taken up) on each face", "note": "The bare film that its change counts from is only metastable, 0.03 J/m² over one that has left the phase, in r²SCAN+rVV10.", "r²SCAN+rVV10": 338.1, "r²SCAN": 302.3, "PBEsol": 282.1, "LDA": 288.4, "one-shot HSE06": 296.5}, {"member": "2 × (H2O taken up) on each face", "note": "A film that we count as having left this phase is 0.03 J/m² lower in r²SCAN+rVV10. The bare film that its change counts from is only metastable, 0.03 J/m² over one that has left the phase, in r²SCAN+rVV10.", "r²SCAN+rVV10": 215.5, "r²SCAN": 188.5, "PBEsol": 184.7, "LDA": 169.4, "one-shot HSE06": 202.5}, {"member": "3 × (H2O taken up) on each face", "note": "A film that we count as having left this phase is 0.09 J/m² lower in r²SCAN+rVV10. The bare film that its change counts from is only metastable, 0.03 J/m² over one that has left the phase, in r²SCAN+rVV10.", "r²SCAN+rVV10": 105.3, "r²SCAN": 94.5, "PBEsol": 87.8, "LDA": 27.7, "one-shot HSE06": 124.6}, {"member": "4 × (H2O taken up) on each face", "note": "A film that we count as having left this phase is 0.07 J/m² lower in r²SCAN+rVV10. The bare film that its change counts from is only metastable, 0.03 J/m² over one that has left the phase, in r²SCAN+rVV10.", "r²SCAN+rVV10": 13.6, "r²SCAN": 23.6, "PBEsol": 10.9, "LDA": -101.1, "one-shot HSE06": 76.0}, {"member": "5 × (H2O taken up) on each face", "note": "A film that we count as having left this phase is 0.05 J/m² lower in r²SCAN+rVV10. The bare film that its change counts from is only metastable, 0.03 J/m² over one that has left the phase, in r²SCAN+rVV10. Some of its molecules are on no cation, and its levels depend on how those are turned, so they aren't compared.", "r²SCAN+rVV10": -63.1, "r²SCAN": -43.6, "PBEsol": -66.1, "LDA": -209.4, "one-shot HSE06": 19.2}, {"member": "6 × (H2O taken up) on each face", "note": "The bare film that its change counts from is only metastable, 0.03 J/m² over one that has left the phase, in r²SCAN+rVV10. Some of its molecules are on no cation, and its levels depend on how those are turned, so they aren't compared.", "r²SCAN+rVV10": -148.8, "r²SCAN": -116.7, "PBEsol": -150.4, "LDA": -326.4, "one-shot HSE06": -40.9}], "agreement": {"margin": 3.0, "all methods": {"on_each_member's_sign": {"agree": 4, "disagree": 2}, "on_each_pair's_order": {"agree": 15, "disagree": 0}}, "r²SCAN against r²SCAN+rVV10": {"on_each_member's_sign": {"agree": 6, "disagree": 0}, "on_each_pair's_order": {"agree": 15, "disagree": 0}, "mean_difference": -2.0, "mean_absolute_difference_as_percent_of_the_mean_size": 15.3, "mean_absolute_difference_in_changes_between_members_as_percent_of_their_mean_size": 14.9}, "PBEsol against r²SCAN+rVV10": {"on_each_member's_sign": {"agree": 6, "disagree": 0}, "on_each_pair's_order": {"agree": 15, "disagree": 0}, "mean_difference": -18.6, "mean_absolute_difference_as_percent_of_the_mean_size": 12.6, "mean_absolute_difference_in_changes_between_members_as_percent_of_their_mean_size": 11.0}, "LDA against r²SCAN+rVV10": {"on_each_member's_sign": {"agree": 5, "disagree": 1}, "on_each_pair's_order": {"agree": 15, "disagree": 0}, "mean_difference": -102.0, "mean_absolute_difference_as_percent_of_the_mean_size": 69.2, "mean_absolute_difference_in_changes_between_members_as_percent_of_their_mean_size": 29.3}, "one-shot HSE06 against r²SCAN+rVV10": {"on_each_member's_sign": {"agree": 5, "disagree": 1}, "on_each_pair's_order": {"agree": 15, "disagree": 0}, "mean_difference": 36.2, "mean_absolute_difference_as_percent_of_the_mean_size": 36.9, "mean_absolute_difference_in_changes_between_members_as_percent_of_their_mean_size": 32.0}}}, {"quantity": "the energy of the change from the bare film, against free H2O at 0 K, in eV for each (H2O taken up)", "methods_and_checks": ["Single points, in VASP unless another code is named, on r²SCAN+rVV10 structures that the learned potential PET-MAD searched, at 0 K with static nuclei. One-shot HSE06 is HSE06's energy and levels on r²SCAN+rVV10's orbitals, without self-consistency. r²SCAN+rVV10's adsorption energies of water, with no vibrations, against 10 heats measured on oxides' powders: 39% off on average (our mark is 25%), and 10 are too large in size; the changes between them are 59% off (mark 50%), and 26 of 33 go the right way. This missed our marks. r²SCAN+rVV10's adsorption energies of water and ammonia, with no vibrations, against 6 from thermal desorption off single faces of TiO2 and MgO: 24% off on average (our mark is 25%), and 5 are too large in size; the changes between them are 40% off (mark 50%), and 6 of 6 go the right way. This met our marks. r²SCAN+rVV10's surface energies with water, against 7 measured on powders: 62% off on average (our mark is 25%), and 0 are too large in size; the changes between them are 92% off (mark 50%), and 13 of 17 go the right way. This missed our marks. A search with twice the effort, from another seed, found a lower form, by over 0.02 J/m², in 3 of 34 films with an ending or moved ions that keep their phase. The largest gain was 0.09 J/m², or 8% of their mean surface energy. The records give the forms so found, but a film with no such start may have missed as much."], "members": [{"member": "1 × (H2O taken up) on each face", "note": "The bare film that its change counts from is only metastable, 0.03 J/m² over one that has left the phase, in r²SCAN+rVV10.", "r²SCAN+rVV10": -1.81, "r²SCAN": -1.708, "PBEsol": -1.67, "LDA": -2.026, "one-shot HSE06": -1.614}, {"member": "2 × (H2O taken up) on each face", "note": "A film that we count as having left this phase is 0.03 J/m² lower in r²SCAN+rVV10. The bare film that its change counts from is only metastable, 0.03 J/m² over one that has left the phase, in r²SCAN+rVV10.", "r²SCAN+rVV10": -1.518, "r²SCAN": -1.423, "PBEsol": -1.322, "LDA": -1.608, "one-shot HSE06": -1.277}, {"member": "3 × (H2O taken up) on each face", "note": "A film that we count as having left this phase is 0.09 J/m² lower in r²SCAN+rVV10. The bare film that its change counts from is only metastable, 0.03 J/m² over one that has left the phase, in r²SCAN+rVV10.", "r²SCAN+rVV10": -1.379, "r²SCAN": -1.262, "PBEsol": -1.204, "LDA": -1.544, "one-shot HSE06": -1.111}, {"member": "4 × (H2O taken up) on each face", "note": "A film that we count as having left this phase is 0.07 J/m² lower in r²SCAN+rVV10. The bare film that its change counts from is only metastable, 0.03 J/m² over one that has left the phase, in r²SCAN+rVV10.", "r²SCAN+rVV10": -1.264, "r²SCAN": -1.124, "PBEsol": -1.095, "LDA": -1.48, "one-shot HSE06": -0.955}, {"member": "5 × (H2O taken up) on each face", "note": "A film that we count as having left this phase is 0.05 J/m² lower in r²SCAN+rVV10. The bare film that its change counts from is only metastable, 0.03 J/m² over one that has left the phase, in r²SCAN+rVV10. Some of its molecules are on no cation, and its levels depend on how those are turned, so they aren't compared.", "r²SCAN+rVV10": -1.164, "r²SCAN": -1.034, "PBEsol": -1.03, "LDA": -1.401, "one-shot HSE06": -0.877}, {"member": "6 × (H2O taken up) on each face", "note": "The bare film that its change counts from is only metastable, 0.03 J/m² over one that has left the phase, in r²SCAN+rVV10. Some of its molecules are on no cation, and its levels depend on how those are turned, so they aren't compared.", "r²SCAN+rVV10": -1.113, "r²SCAN": -0.983, "PBEsol": -0.999, "LDA": -1.362, "one-shot HSE06": -0.831}], "agreement": {"margin": 0.03, "all methods": {"on_each_member's_sign": {"agree": 6, "disagree": 0}, "on_each_pair's_order": {"agree": 15, "disagree": 0}}, "r²SCAN against r²SCAN+rVV10": {"on_each_member's_sign": {"agree": 6, "disagree": 0}, "on_each_pair's_order": {"agree": 15, "disagree": 0}, "mean_difference": 0.119, "mean_absolute_difference_as_percent_of_the_mean_size": 8.7, "mean_absolute_difference_in_changes_between_members_as_percent_of_their_mean_size": 6.9}, "PBEsol against r²SCAN+rVV10": {"on_each_member's_sign": {"agree": 6, "disagree": 0}, "on_each_pair's_order": {"agree": 15, "disagree": 0}, "mean_difference": 0.155, "mean_absolute_difference_as_percent_of_the_mean_size": 11.3, "mean_absolute_difference_in_changes_between_members_as_percent_of_their_mean_size": 12.1}, "LDA against r²SCAN+rVV10": {"on_each_member's_sign": {"agree": 6, "disagree": 0}, "on_each_pair's_order": {"agree": 15, "disagree": 0}, "mean_difference": -0.196, "mean_absolute_difference_as_percent_of_the_mean_size": 14.2, "mean_absolute_difference_in_changes_between_members_as_percent_of_their_mean_size": 21.7}, "one-shot HSE06 against r²SCAN+rVV10": {"on_each_member's_sign": {"agree": 6, "disagree": 0}, "on_each_pair's_order": {"agree": 15, "disagree": 0}, "mean_difference": 0.264, "mean_absolute_difference_as_percent_of_the_mean_size": 19.2, "mean_absolute_difference_in_changes_between_members_as_percent_of_their_mean_size": 15.4}}}, {"quantity": "the mean surface energy of its two faces, against free HF at 0 K, in J/m²", "methods_and_checks": ["Single points, in VASP unless another code is named, on r²SCAN+rVV10 structures that the learned potential PET-MAD searched, at 0 K with static nuclei. One-shot HSE06 is HSE06's energy and levels on r²SCAN+rVV10's orbitals, without self-consistency. It hasn't been checked against measurements. A search with twice the effort, from another seed, found a lower form, by over 0.02 J/m², in 3 of 34 films with an ending or moved ions that keep their phase. The largest gain was 0.09 J/m², or 8% of their mean surface energy. The records give the forms so found, but a film with no such start may have missed as much."], "members": [{"member": "1 × (HF taken up) on each face", "note": "The bare film that its change counts from is only metastable, 0.03 J/m² over one that has left the phase, in r²SCAN+rVV10.", "r²SCAN+rVV10": 0.648, "r²SCAN": 0.443, "PBEsol": 0.428, "LDA": 0.542, "one-shot HSE06": 0.384}, {"member": "4 × (HF taken up) on each face", "note": "A film that we count as having left this phase is 0.02 J/m² lower in r²SCAN+rVV10. The bare film that its change counts from is only metastable, 0.03 J/m² over one that has left the phase, in r²SCAN+rVV10.", "r²SCAN+rVV10": -0.938, "r²SCAN": -1.035, "PBEsol": -0.909, "LDA": -1.131, "one-shot HSE06": -0.896}], "agreement": {"margin": 0.02, "all methods": {"on_each_member's_sign": {"agree": 2, "disagree": 0}, "on_each_pair's_order": {"agree": 1, "disagree": 0}}, "r²SCAN against r²SCAN+rVV10": {"on_each_member's_sign": {"agree": 2, "disagree": 0}, "on_each_pair's_order": {"agree": 1, "disagree": 0}, "mean_difference": -0.151, "mean_absolute_difference_as_percent_of_the_mean_size": 19.0, "mean_absolute_difference_in_changes_between_members_as_percent_of_their_mean_size": 6.8}, "PBEsol against r²SCAN+rVV10": {"on_each_member's_sign": {"agree": 2, "disagree": 0}, "on_each_pair's_order": {"agree": 1, "disagree": 0}, "mean_difference": -0.0955, "mean_absolute_difference_as_percent_of_the_mean_size": 15.7, "mean_absolute_difference_in_changes_between_members_as_percent_of_their_mean_size": 15.7}, "LDA against r²SCAN+rVV10": {"on_each_member's_sign": {"agree": 2, "disagree": 0}, "on_each_pair's_order": {"agree": 1, "disagree": 0}, "mean_difference": -0.15, "mean_absolute_difference_as_percent_of_the_mean_size": 18.9, "mean_absolute_difference_in_changes_between_members_as_percent_of_their_mean_size": 5.5}, "one-shot HSE06 against r²SCAN+rVV10": {"on_each_member's_sign": {"agree": 2, "disagree": 0}, "on_each_pair's_order": {"agree": 1, "disagree": 0}, "mean_difference": -0.111, "mean_absolute_difference_as_percent_of_the_mean_size": 19.3, "mean_absolute_difference_in_changes_between_members_as_percent_of_their_mean_size": 19.3}}}, {"quantity": "the film's energy over the compound's usual crystal, against free HF at 0 K, in meV per cation", "methods_and_checks": ["Single points, in VASP unless another code is named, on r²SCAN+rVV10 structures that the learned potential PET-MAD searched, at 0 K with static nuclei. One-shot HSE06 is HSE06's energy and levels on r²SCAN+rVV10's orbitals, without self-consistency. It hasn't been checked against measurements. A search with twice the effort, from another seed, found a lower form, by over 0.02 J/m², in 3 of 34 films with an ending or moved ions that keep their phase. The largest gain was 0.09 J/m², or 8% of their mean surface energy. The records give the forms so found, but a film with no such start may have missed as much."], "members": [{"member": "1 × (HF taken up) on each face", "note": "The bare film that its change counts from is only metastable, 0.03 J/m² over one that has left the phase, in r²SCAN+rVV10.", "r²SCAN+rVV10": 277.1, "r²SCAN": 238.8, "PBEsol": 227.1, "LDA": 237.1, "one-shot HSE06": 234.0}, {"member": "4 × (HF taken up) on each face", "note": "A film that we count as having left this phase is 0.02 J/m² lower in r²SCAN+rVV10. The bare film that its change counts from is only metastable, 0.03 J/m² over one that has left the phase, in r²SCAN+rVV10.", "r²SCAN+rVV10": -169.2, "r²SCAN": -177.0, "PBEsol": -149.2, "LDA": -233.6, "one-shot HSE06": -126.3}], "agreement": {"margin": 3.0, "all methods": {"on_each_member's_sign": {"agree": 2, "disagree": 0}, "on_each_pair's_order": {"agree": 1, "disagree": 0}}, "r²SCAN against r²SCAN+rVV10": {"on_each_member's_sign": {"agree": 2, "disagree": 0}, "on_each_pair's_order": {"agree": 1, "disagree": 0}, "mean_difference": -23.1, "mean_absolute_difference_as_percent_of_the_mean_size": 10.3, "mean_absolute_difference_in_changes_between_members_as_percent_of_their_mean_size": 6.8}, "PBEsol against r²SCAN+rVV10": {"on_each_member's_sign": {"agree": 2, "disagree": 0}, "on_each_pair's_order": {"agree": 1, "disagree": 0}, "mean_difference": -15.0, "mean_absolute_difference_as_percent_of_the_mean_size": 15.7, "mean_absolute_difference_in_changes_between_members_as_percent_of_their_mean_size": 15.7}, "LDA against r²SCAN+rVV10": {"on_each_member's_sign": {"agree": 2, "disagree": 0}, "on_each_pair's_order": {"agree": 1, "disagree": 0}, "mean_difference": -52.2, "mean_absolute_difference_as_percent_of_the_mean_size": 23.4, "mean_absolute_difference_in_changes_between_members_as_percent_of_their_mean_size": 5.5}, "one-shot HSE06 against r²SCAN+rVV10": {"on_each_member's_sign": {"agree": 2, "disagree": 0}, "on_each_pair's_order": {"agree": 1, "disagree": 0}, "mean_difference": -0.1, "mean_absolute_difference_as_percent_of_the_mean_size": 19.3, "mean_absolute_difference_in_changes_between_members_as_percent_of_their_mean_size": 19.3}}}, {"quantity": "the energy of the change from the bare film, against free HF at 0 K, in eV for each (HF taken up)", "methods_and_checks": ["Single points, in VASP unless another code is named, on r²SCAN+rVV10 structures that the learned potential PET-MAD searched, at 0 K with static nuclei. One-shot HSE06 is HSE06's energy and levels on r²SCAN+rVV10's orbitals, without self-consistency. It hasn't been checked against measurements. A search with twice the effort, from another seed, found a lower form, by over 0.02 J/m², in 3 of 34 films with an ending or moved ions that keep their phase. The largest gain was 0.09 J/m², or 8% of their mean surface energy. The records give the forms so found, but a film with no such start may have missed as much."], "members": [{"member": "1 × (HF taken up) on each face", "note": "The bare film that its change counts from is only metastable, 0.03 J/m² over one that has left the phase, in r²SCAN+rVV10.", "r²SCAN+rVV10": -2.419, "r²SCAN": -2.344, "PBEsol": -2.22, "LDA": -2.539, "one-shot HSE06": -2.239}, {"member": "4 × (HF taken up) on each face", "note": "A film that we count as having left this phase is 0.02 J/m² lower in r²SCAN+rVV10. The bare film that its change counts from is only metastable, 0.03 J/m² over one that has left the phase, in r²SCAN+rVV10.", "r²SCAN+rVV10": -1.721, "r²SCAN": -1.625, "PBEsol": -1.496, "LDA": -1.811, "one-shot HSE06": -1.46}], "agreement": {"margin": 0.03, "all methods": {"on_each_member's_sign": {"agree": 2, "disagree": 0}, "on_each_pair's_order": {"agree": 1, "disagree": 0}}, "r²SCAN against r²SCAN+rVV10": {"on_each_member's_sign": {"agree": 2, "disagree": 0}, "on_each_pair's_order": {"agree": 1, "disagree": 0}, "mean_difference": 0.0855, "mean_absolute_difference_as_percent_of_the_mean_size": 4.1, "mean_absolute_difference_in_changes_between_members_as_percent_of_their_mean_size": 3.0}, "PBEsol against r²SCAN+rVV10": {"on_each_member's_sign": {"agree": 2, "disagree": 0}, "on_each_pair's_order": {"agree": 1, "disagree": 0}, "mean_difference": 0.212, "mean_absolute_difference_as_percent_of_the_mean_size": 10.2, "mean_absolute_difference_in_changes_between_members_as_percent_of_their_mean_size": 3.7}, "LDA against r²SCAN+rVV10": {"on_each_member's_sign": {"agree": 2, "disagree": 0}, "on_each_pair's_order": {"agree": 1, "disagree": 0}, "mean_difference": -0.105, "mean_absolute_difference_as_percent_of_the_mean_size": 5.1, "mean_absolute_difference_in_changes_between_members_as_percent_of_their_mean_size": 4.3}, "one-shot HSE06 against r²SCAN+rVV10": {"on_each_member's_sign": {"agree": 2, "disagree": 0}, "on_each_pair's_order": {"agree": 1, "disagree": 0}, "mean_difference": 0.221, "mean_absolute_difference_as_percent_of_the_mean_size": 10.7, "mean_absolute_difference_in_changes_between_members_as_percent_of_their_mean_size": 11.6}}}, {"quantity": "the mean surface energy of its two faces, against free HCl at 0 K, in J/m²", "methods_and_checks": ["Single points, in VASP unless another code is named, on r²SCAN+rVV10 structures that the learned potential PET-MAD searched, at 0 K with static nuclei. One-shot HSE06 is HSE06's energy and levels on r²SCAN+rVV10's orbitals, without self-consistency. It hasn't been checked against measurements. A search with twice the effort, from another seed, found a lower form, by over 0.02 J/m², in 3 of 34 films with an ending or moved ions that keep their phase. The largest gain was 0.09 J/m², or 8% of their mean surface energy. The records give the forms so found, but a film with no such start may have missed as much."], "members": [{"member": "1 × (HCl taken up) on each face", "note": "The bare film that its change counts from is only metastable, 0.03 J/m² over one that has left the phase, in r²SCAN+rVV10.", "r²SCAN+rVV10": 0.743, "r²SCAN": 0.56, "PBEsol": 0.534, "LDA": 0.657, "one-shot HSE06": 0.492}, {"member": "3 × (HCl taken up) on each face", "note": "A film that we count as having left this phase is 0.04 J/m² lower in r²SCAN+rVV10. The bare film that its change counts from is only metastable, 0.03 J/m² over one that has left the phase, in r²SCAN+rVV10.", "r²SCAN+rVV10": -0.123, "r²SCAN": -0.177, "PBEsol": -0.192, "LDA": -0.306, "one-shot HSE06": -0.147}], "agreement": {"margin": 0.02, "all methods": {"on_each_member's_sign": {"agree": 2, "disagree": 0}, "on_each_pair's_order": {"agree": 1, "disagree": 0}}, "r²SCAN against r²SCAN+rVV10": {"on_each_member's_sign": {"agree": 2, "disagree": 0}, "on_each_pair's_order": {"agree": 1, "disagree": 0}, "mean_difference": -0.118, "mean_absolute_difference_as_percent_of_the_mean_size": 27.4, "mean_absolute_difference_in_changes_between_members_as_percent_of_their_mean_size": 14.9}, "PBEsol against r²SCAN+rVV10": {"on_each_member's_sign": {"agree": 2, "disagree": 0}, "on_each_pair's_order": {"agree": 1, "disagree": 0}, "mean_difference": -0.139, "mean_absolute_difference_as_percent_of_the_mean_size": 32.1, "mean_absolute_difference_in_changes_between_members_as_percent_of_their_mean_size": 16.2}, "LDA against r²SCAN+rVV10": {"on_each_member's_sign": {"agree": 2, "disagree": 0}, "on_each_pair's_order": {"agree": 1, "disagree": 0}, "mean_difference": -0.134, "mean_absolute_difference_as_percent_of_the_mean_size": 31.1, "mean_absolute_difference_in_changes_between_members_as_percent_of_their_mean_size": 11.2}, "one-shot HSE06 against r²SCAN+rVV10": {"on_each_member's_sign": {"agree": 2, "disagree": 0}, "on_each_pair's_order": {"agree": 1, "disagree": 0}, "mean_difference": -0.138, "mean_absolute_difference_as_percent_of_the_mean_size": 31.8, "mean_absolute_difference_in_changes_between_members_as_percent_of_their_mean_size": 26.2}}}, {"quantity": "the film's energy over the compound's usual crystal, against free HCl at 0 K, in meV per cation", "methods_and_checks": ["Single points, in VASP unless another code is named, on r²SCAN+rVV10 structures that the learned potential PET-MAD searched, at 0 K with static nuclei. One-shot HSE06 is HSE06's energy and levels on r²SCAN+rVV10's orbitals, without self-consistency. It hasn't been checked against measurements. A search with twice the effort, from another seed, found a lower form, by over 0.02 J/m², in 3 of 34 films with an ending or moved ions that keep their phase. The largest gain was 0.09 J/m², or 8% of their mean surface energy. The records give the forms so found, but a film with no such start may have missed as much."], "members": [{"member": "1 × (HCl taken up) on each face", "note": "The bare film that its change counts from is only metastable, 0.03 J/m² over one that has left the phase, in r²SCAN+rVV10.", "r²SCAN+rVV10": 303.9, "r²SCAN": 271.7, "PBEsol": 257.0, "LDA": 269.5, "one-shot HSE06": 264.3}, {"member": "3 × (HCl taken up) on each face", "note": "A film that we count as having left this phase is 0.04 J/m² lower in r²SCAN+rVV10. The bare film that its change counts from is only metastable, 0.03 J/m² over one that has left the phase, in r²SCAN+rVV10.", "r²SCAN+rVV10": 60.3, "r²SCAN": 64.4, "PBEsol": 52.7, "LDA": -1.5, "one-shot HSE06": 84.5}], "agreement": {"margin": 3.0, "all methods": {"on_each_member's_sign": {"agree": 1, "disagree": 0, "too_close_to_tell": 1}, "on_each_pair's_order": {"agree": 1, "disagree": 0}}, "r²SCAN against r²SCAN+rVV10": {"on_each_member's_sign": {"agree": 2, "disagree": 0}, "on_each_pair's_order": {"agree": 1, "disagree": 0}, "mean_difference": -14.0, "mean_absolute_difference_as_percent_of_the_mean_size": 10.0, "mean_absolute_difference_in_changes_between_members_as_percent_of_their_mean_size": 14.9}, "PBEsol against r²SCAN+rVV10": {"on_each_member's_sign": {"agree": 2, "disagree": 0}, "on_each_pair's_order": {"agree": 1, "disagree": 0}, "mean_difference": -27.2, "mean_absolute_difference_as_percent_of_the_mean_size": 15.0, "mean_absolute_difference_in_changes_between_members_as_percent_of_their_mean_size": 16.1}, "LDA against r²SCAN+rVV10": {"on_each_member's_sign": {"agree": 1, "disagree": 0, "too_close_to_tell": 1}, "on_each_pair's_order": {"agree": 1, "disagree": 0}, "mean_difference": -48.1, "mean_absolute_difference_as_percent_of_the_mean_size": 26.4, "mean_absolute_difference_in_changes_between_members_as_percent_of_their_mean_size": 11.2}, "one-shot HSE06 against r²SCAN+rVV10": {"on_each_member's_sign": {"agree": 2, "disagree": 0}, "on_each_pair's_order": {"agree": 1, "disagree": 0}, "mean_difference": -7.7, "mean_absolute_difference_as_percent_of_the_mean_size": 17.5, "mean_absolute_difference_in_changes_between_members_as_percent_of_their_mean_size": 26.2}}}, {"quantity": "the energy of the change from the bare film, against free HCl at 0 K, in eV for each (HCl taken up)", "methods_and_checks": ["Single points, in VASP unless another code is named, on r²SCAN+rVV10 structures that the learned potential PET-MAD searched, at 0 K with static nuclei. One-shot HSE06 is HSE06's energy and levels on r²SCAN+rVV10's orbitals, without self-consistency. It hasn't been checked against measurements. A search with twice the effort, from another seed, found a lower form, by over 0.02 J/m², in 3 of 34 films with an ending or moved ions that keep their phase. The largest gain was 0.09 J/m², or 8% of their mean surface energy. The records give the forms so found, but a film with no such start may have missed as much."], "members": [{"member": "1 × (HCl taken up) on each face", "note": "The bare film that its change counts from is only metastable, 0.03 J/m² over one that has left the phase, in r²SCAN+rVV10.", "r²SCAN+rVV10": -2.151, "r²SCAN": -2.015, "PBEsol": -1.921, "LDA": -2.214, "one-shot HSE06": -1.936}, {"member": "3 × (HCl taken up) on each face", "note": "A film that we count as having left this phase is 0.04 J/m² lower in r²SCAN+rVV10. The bare film that its change counts from is only metastable, 0.03 J/m² over one that has left the phase, in r²SCAN+rVV10.", "r²SCAN+rVV10": -1.529, "r²SCAN": -1.363, "PBEsol": -1.321, "LDA": -1.642, "one-shot HSE06": -1.245}], "agreement": {"margin": 0.03, "all methods": {"on_each_member's_sign": {"agree": 2, "disagree": 0}, "on_each_pair's_order": {"agree": 1, "disagree": 0}}, "r²SCAN against r²SCAN+rVV10": {"on_each_member's_sign": {"agree": 2, "disagree": 0}, "on_each_pair's_order": {"agree": 1, "disagree": 0}, "mean_difference": 0.151, "mean_absolute_difference_as_percent_of_the_mean_size": 8.2, "mean_absolute_difference_in_changes_between_members_as_percent_of_their_mean_size": 4.8}, "PBEsol against r²SCAN+rVV10": {"on_each_member's_sign": {"agree": 2, "disagree": 0}, "on_each_pair's_order": {"agree": 1, "disagree": 0}, "mean_difference": 0.219, "mean_absolute_difference_as_percent_of_the_mean_size": 11.9, "mean_absolute_difference_in_changes_between_members_as_percent_of_their_mean_size": 3.5}, "LDA against r²SCAN+rVV10": {"on_each_member's_sign": {"agree": 2, "disagree": 0}, "on_each_pair's_order": {"agree": 1, "disagree": 0}, "mean_difference": -0.088, "mean_absolute_difference_as_percent_of_the_mean_size": 4.8, "mean_absolute_difference_in_changes_between_members_as_percent_of_their_mean_size": 8.0}, "one-shot HSE06 against r²SCAN+rVV10": {"on_each_member's_sign": {"agree": 2, "disagree": 0}, "on_each_pair's_order": {"agree": 1, "disagree": 0}, "mean_difference": 0.249, "mean_absolute_difference_as_percent_of_the_mean_size": 13.6, "mean_absolute_difference_in_changes_between_members_as_percent_of_their_mean_size": 11.1}}}, {"quantity": "the mean surface energy of its two faces, against free NH3 at 0 K, in J/m²", "methods_and_checks": ["Single points, in VASP unless another code is named, on r²SCAN+rVV10 structures that the learned potential PET-MAD searched, at 0 K with static nuclei. One-shot HSE06 is HSE06's energy and levels on r²SCAN+rVV10's orbitals, without self-consistency. r²SCAN+rVV10's adsorption energies of water, with no vibrations, against 10 heats measured on oxides' powders: 39% off on average (our mark is 25%), and 10 are too large in size; the changes between them are 59% off (mark 50%), and 26 of 33 go the right way. This missed our marks. r²SCAN+rVV10's adsorption energies of water and ammonia, with no vibrations, against 6 from thermal desorption off single faces of TiO2 and MgO: 24% off on average (our mark is 25%), and 5 are too large in size; the changes between them are 40% off (mark 50%), and 6 of 6 go the right way. This met our marks. r²SCAN+rVV10's surface energies with water, against 7 measured on powders: 62% off on average (our mark is 25%), and 0 are too large in size; the changes between them are 92% off (mark 50%), and 13 of 17 go the right way. This missed our marks. A search with twice the effort, from another seed, found a lower form, by over 0.02 J/m², in 3 of 34 films with an ending or moved ions that keep their phase. The largest gain was 0.09 J/m², or 8% of their mean surface energy. The records give the forms so found, but a film with no such start may have missed as much."], "members": [{"member": "1 × (NH3 taken up) on each face", "note": "A film that we count as having left this phase is 0.06 J/m² lower in r²SCAN+rVV10. The bare film that its change counts from is only metastable, 0.03 J/m² over one that has left the phase, in r²SCAN+rVV10.", "r²SCAN+rVV10": 1.016, "r²SCAN": 0.828, "PBEsol": 0.756, "LDA": 0.871, "one-shot HSE06": 0.762}, {"member": "3 × (NH3 taken up) on each face", "note": "A film that we count as having left this phase is 0.04 J/m² lower in r²SCAN+rVV10. The bare film that its change counts from is only metastable, 0.03 J/m² over one that has left the phase, in r²SCAN+rVV10.", "r²SCAN+rVV10": 0.402, "r²SCAN": 0.335, "PBEsol": 0.228, "LDA": 0.067, "one-shot HSE06": 0.373}], "agreement": {"margin": 0.02, "all methods": {"on_each_member's_sign": {"agree": 2, "disagree": 0}, "on_each_pair's_order": {"agree": 1, "disagree": 0}}, "r²SCAN against r²SCAN+rVV10": {"on_each_member's_sign": {"agree": 2, "disagree": 0}, "on_each_pair's_order": {"agree": 1, "disagree": 0}, "mean_difference": -0.128, "mean_absolute_difference_as_percent_of_the_mean_size": 18.0, "mean_absolute_difference_in_changes_between_members_as_percent_of_their_mean_size": 19.7}, "PBEsol against r²SCAN+rVV10": {"on_each_member's_sign": {"agree": 2, "disagree": 0}, "on_each_pair's_order": {"agree": 1, "disagree": 0}, "mean_difference": -0.217, "mean_absolute_difference_as_percent_of_the_mean_size": 30.6, "mean_absolute_difference_in_changes_between_members_as_percent_of_their_mean_size": 14.0}, "LDA against r²SCAN+rVV10": {"on_each_member's_sign": {"agree": 2, "disagree": 0}, "on_each_pair's_order": {"agree": 1, "disagree": 0}, "mean_difference": -0.24, "mean_absolute_difference_as_percent_of_the_mean_size": 33.9, "mean_absolute_difference_in_changes_between_members_as_percent_of_their_mean_size": 30.9}, "one-shot HSE06 against r²SCAN+rVV10": {"on_each_member's_sign": {"agree": 2, "disagree": 0}, "on_each_pair's_order": {"agree": 1, "disagree": 0}, "mean_difference": -0.142, "mean_absolute_difference_as_percent_of_the_mean_size": 20.0, "mean_absolute_difference_in_changes_between_members_as_percent_of_their_mean_size": 36.6}}}, {"quantity": "the film's energy over the compound's usual crystal, against free NH3 at 0 K, in meV per cation", "methods_and_checks": ["Single points, in VASP unless another code is named, on r²SCAN+rVV10 structures that the learned potential PET-MAD searched, at 0 K with static nuclei. One-shot HSE06 is HSE06's energy and levels on r²SCAN+rVV10's orbitals, without self-consistency. r²SCAN+rVV10's adsorption energies of water, with no vibrations, against 10 heats measured on oxides' powders: 39% off on average (our mark is 25%), and 10 are too large in size; the changes between them are 59% off (mark 50%), and 26 of 33 go the right way. This missed our marks. r²SCAN+rVV10's adsorption energies of water and ammonia, with no vibrations, against 6 from thermal desorption off single faces of TiO2 and MgO: 24% off on average (our mark is 25%), and 5 are too large in size; the changes between them are 40% off (mark 50%), and 6 of 6 go the right way. This met our marks. r²SCAN+rVV10's surface energies with water, against 7 measured on powders: 62% off on average (our mark is 25%), and 0 are too large in size; the changes between them are 92% off (mark 50%), and 13 of 17 go the right way. This missed our marks. A search with twice the effort, from another seed, found a lower form, by over 0.02 J/m², in 3 of 34 films with an ending or moved ions that keep their phase. The largest gain was 0.09 J/m², or 8% of their mean surface energy. The records give the forms so found, but a film with no such start may have missed as much."], "members": [{"member": "1 × (NH3 taken up) on each face", "note": "A film that we count as having left this phase is 0.06 J/m² lower in r²SCAN+rVV10. The bare film that its change counts from is only metastable, 0.03 J/m² over one that has left the phase, in r²SCAN+rVV10.", "r²SCAN+rVV10": 380.8, "r²SCAN": 347.2, "PBEsol": 319.3, "LDA": 329.7, "one-shot HSE06": 340.4}, {"member": "3 × (NH3 taken up) on each face", "note": "A film that we count as having left this phase is 0.04 J/m² lower in r²SCAN+rVV10. The bare film that its change counts from is only metastable, 0.03 J/m² over one that has left the phase, in r²SCAN+rVV10.", "r²SCAN+rVV10": 207.9, "r²SCAN": 208.5, "PBEsol": 170.8, "LDA": 103.6, "one-shot HSE06": 230.7}], "agreement": {"margin": 3.0, "all methods": {"on_each_member's_sign": {"agree": 2, "disagree": 0}, "on_each_pair's_order": {"agree": 1, "disagree": 0}}, "r²SCAN against r²SCAN+rVV10": {"on_each_member's_sign": {"agree": 2, "disagree": 0}, "on_each_pair's_order": {"agree": 1, "disagree": 0}, "mean_difference": -16.5, "mean_absolute_difference_as_percent_of_the_mean_size": 5.8, "mean_absolute_difference_in_changes_between_members_as_percent_of_their_mean_size": 19.8}, "PBEsol against r²SCAN+rVV10": {"on_each_member's_sign": {"agree": 2, "disagree": 0}, "on_each_pair's_order": {"agree": 1, "disagree": 0}, "mean_difference": -49.3, "mean_absolute_difference_as_percent_of_the_mean_size": 16.7, "mean_absolute_difference_in_changes_between_members_as_percent_of_their_mean_size": 14.1}, "LDA against r²SCAN+rVV10": {"on_each_member's_sign": {"agree": 2, "disagree": 0}, "on_each_pair's_order": {"agree": 1, "disagree": 0}, "mean_difference": -77.7, "mean_absolute_difference_as_percent_of_the_mean_size": 26.4, "mean_absolute_difference_in_changes_between_members_as_percent_of_their_mean_size": 30.8}, "one-shot HSE06 against r²SCAN+rVV10": {"on_each_member's_sign": {"agree": 2, "disagree": 0}, "on_each_pair's_order": {"agree": 1, "disagree": 0}, "mean_difference": -8.8, "mean_absolute_difference_as_percent_of_the_mean_size": 10.7, "mean_absolute_difference_in_changes_between_members_as_percent_of_their_mean_size": 36.6}}}, {"quantity": "the energy of the change from the bare film, against free NH3 at 0 K, in eV for each (NH3 taken up)", "methods_and_checks": ["Single points, in VASP unless another code is named, on r²SCAN+rVV10 structures that the learned potential PET-MAD searched, at 0 K with static nuclei. One-shot HSE06 is HSE06's energy and levels on r²SCAN+rVV10's orbitals, without self-consistency. r²SCAN+rVV10's adsorption energies of water, with no vibrations, against 10 heats measured on oxides' powders: 39% off on average (our mark is 25%), and 10 are too large in size; the changes between them are 59% off (mark 50%), and 26 of 33 go the right way. This missed our marks. r²SCAN+rVV10's adsorption energies of water and ammonia, with no vibrations, against 6 from thermal desorption off single faces of TiO2 and MgO: 24% off on average (our mark is 25%), and 5 are too large in size; the changes between them are 40% off (mark 50%), and 6 of 6 go the right way. This met our marks. r²SCAN+rVV10's surface energies with water, against 7 measured on powders: 62% off on average (our mark is 25%), and 0 are too large in size; the changes between them are 92% off (mark 50%), and 13 of 17 go the right way. This missed our marks. A search with twice the effort, from another seed, found a lower form, by over 0.02 J/m², in 3 of 34 films with an ending or moved ions that keep their phase. The largest gain was 0.09 J/m², or 8% of their mean surface energy. The records give the forms so found, but a film with no such start may have missed as much."], "members": [{"member": "1 × (NH3 taken up) on each face", "note": "A film that we count as having left this phase is 0.06 J/m² lower in r²SCAN+rVV10. The bare film that its change counts from is only metastable, 0.03 J/m² over one that has left the phase, in r²SCAN+rVV10.", "r²SCAN+rVV10": -1.382, "r²SCAN": -1.26, "PBEsol": -1.298, "LDA": -1.613, "one-shot HSE06": -1.175}, {"member": "3 × (NH3 taken up) on each face", "note": "A film that we count as having left this phase is 0.04 J/m² lower in r²SCAN+rVV10. The bare film that its change counts from is only metastable, 0.03 J/m² over one that has left the phase, in r²SCAN+rVV10.", "r²SCAN+rVV10": -1.037, "r²SCAN": -0.882, "PBEsol": -0.927, "LDA": -1.291, "one-shot HSE06": -0.757}], "agreement": {"margin": 0.03, "all methods": {"on_each_member's_sign": {"agree": 2, "disagree": 0}, "on_each_pair's_order": {"agree": 1, "disagree": 0}}, "r²SCAN against r²SCAN+rVV10": {"on_each_member's_sign": {"agree": 2, "disagree": 0}, "on_each_pair's_order": {"agree": 1, "disagree": 0}, "mean_difference": 0.138, "mean_absolute_difference_as_percent_of_the_mean_size": 11.5, "mean_absolute_difference_in_changes_between_members_as_percent_of_their_mean_size": 9.6}, "PBEsol against r²SCAN+rVV10": {"on_each_member's_sign": {"agree": 2, "disagree": 0}, "on_each_pair's_order": {"agree": 1, "disagree": 0}, "mean_difference": 0.097, "mean_absolute_difference_as_percent_of_the_mean_size": 8.0, "mean_absolute_difference_in_changes_between_members_as_percent_of_their_mean_size": 7.5}, "LDA against r²SCAN+rVV10": {"on_each_member's_sign": {"agree": 2, "disagree": 0}, "on_each_pair's_order": {"agree": 1, "disagree": 0}, "mean_difference": -0.243, "mean_absolute_difference_as_percent_of_the_mean_size": 20.0, "mean_absolute_difference_in_changes_between_members_as_percent_of_their_mean_size": 6.7}, "one-shot HSE06 against r²SCAN+rVV10": {"on_each_member's_sign": {"agree": 2, "disagree": 0}, "on_each_pair's_order": {"agree": 1, "disagree": 0}, "mean_difference": 0.243, "mean_absolute_difference_as_percent_of_the_mean_size": 20.1, "mean_absolute_difference_in_changes_between_members_as_percent_of_their_mean_size": 21.2}}}, {"quantity": "the mean surface energy of its two faces, against free HF and H2O at 0 K, in J/m²", "methods_and_checks": ["Single points, in VASP unless another code is named, on r²SCAN+rVV10 structures that the learned potential PET-MAD searched, at 0 K with static nuclei. One-shot HSE06 is HSE06's energy and levels on r²SCAN+rVV10's orbitals, without self-consistency. It hasn't been checked against measurements. A search with twice the effort, from another seed, found a lower form, by over 0.02 J/m², in 3 of 34 films with an ending or moved ions that keep their phase. The largest gain was 0.09 J/m², or 8% of their mean surface energy. The records give the forms so found, but a film with no such start may have missed as much."], "members": [{"member": "1 × (O replaced by 2 F) on each face", "note": "The bare film that its change counts from is only metastable, 0.03 J/m² over one that has left the phase, in r²SCAN+rVV10.", "r²SCAN+rVV10": 0.574, "r²SCAN": 0.351, "PBEsol": 0.372, "LDA": 0.526, "one-shot HSE06": 0.302}, {"member": "2 × (O replaced by 2 F) on each face", "note": "The bare film that its change counts from is only metastable, 0.03 J/m² over one that has left the phase, in r²SCAN+rVV10.", "r²SCAN+rVV10": -0.114, "r²SCAN": -0.33, "PBEsol": -0.218, "LDA": -0.123, "one-shot HSE06": -0.308}, {"member": "4 × (O replaced by 2 F) on each face", "note": "A film that we count as having left this phase is 0.09 J/m² lower in r²SCAN+rVV10. The lowest form with which it passes our marks differs from those of the like films of HfO2 and ZrO2. The bare film that its change counts from is only metastable, 0.03 J/m² over one that has left the phase, in r²SCAN+rVV10.", "r²SCAN+rVV10": -1.093, "r²SCAN": -1.244, "PBEsol": -0.963, "LDA": -1.136, "one-shot HSE06": -1.021}], "agreement": {"margin": 0.02, "all methods": {"on_each_member's_sign": {"agree": 3, "disagree": 0}, "on_each_pair's_order": {"agree": 3, "disagree": 0}}, "r²SCAN against r²SCAN+rVV10": {"on_each_member's_sign": {"agree": 3, "disagree": 0}, "on_each_pair's_order": {"agree": 3, "disagree": 0}, "mean_difference": -0.197, "mean_absolute_difference_as_percent_of_the_mean_size": 33.1, "mean_absolute_difference_in_changes_between_members_as_percent_of_their_mean_size": 4.3}, "PBEsol against r²SCAN+rVV10": {"on_each_member's_sign": {"agree": 3, "disagree": 0}, "on_each_pair's_order": {"agree": 3, "disagree": 0}, "mean_difference": -0.0587, "mean_absolute_difference_as_percent_of_the_mean_size": 24.5, "mean_absolute_difference_in_changes_between_members_as_percent_of_their_mean_size": 19.9}, "LDA against r²SCAN+rVV10": {"on_each_member's_sign": {"agree": 3, "disagree": 0}, "on_each_pair's_order": {"agree": 3, "disagree": 0}, "mean_difference": -0.0333, "mean_absolute_difference_as_percent_of_the_mean_size": 5.6, "mean_absolute_difference_in_changes_between_members_as_percent_of_their_mean_size": 2.3}, "one-shot HSE06 against r²SCAN+rVV10": {"on_each_member's_sign": {"agree": 3, "disagree": 0}, "on_each_pair's_order": {"agree": 3, "disagree": 0}, "mean_difference": -0.131, "mean_absolute_difference_as_percent_of_the_mean_size": 30.2, "mean_absolute_difference_in_changes_between_members_as_percent_of_their_mean_size": 20.6}}}, {"quantity": "the film's energy over the compound's usual crystal, against free HF and H2O at 0 K, in meV per cation", "methods_and_checks": ["Single points, in VASP unless another code is named, on r²SCAN+rVV10 structures that the learned potential PET-MAD searched, at 0 K with static nuclei. One-shot HSE06 is HSE06's energy and levels on r²SCAN+rVV10's orbitals, without self-consistency. It hasn't been checked against measurements. A search with twice the effort, from another seed, found a lower form, by over 0.02 J/m², in 3 of 34 films with an ending or moved ions that keep their phase. The largest gain was 0.09 J/m², or 8% of their mean surface energy. The records give the forms so found, but a film with no such start may have missed as much."], "members": [{"member": "1 × (O replaced by 2 F) on each face", "note": "The bare film that its change counts from is only metastable, 0.03 J/m² over one that has left the phase, in r²SCAN+rVV10.", "r²SCAN+rVV10": 256.3, "r²SCAN": 212.8, "PBEsol": 211.4, "LDA": 232.6, "one-shot HSE06": 210.8}, {"member": "2 × (O replaced by 2 F) on each face", "note": "The bare film that its change counts from is only metastable, 0.03 J/m² over one that has left the phase, in r²SCAN+rVV10.", "r²SCAN+rVV10": 62.9, "r²SCAN": 21.3, "PBEsol": 45.2, "LDA": 50.2, "one-shot HSE06": 39.2}, {"member": "4 × (O replaced by 2 F) on each face", "note": "A film that we count as having left this phase is 0.09 J/m² lower in r²SCAN+rVV10. The lowest form with which it passes our marks differs from those of the like films of HfO2 and ZrO2. The bare film that its change counts from is only metastable, 0.03 J/m² over one that has left the phase, in r²SCAN+rVV10.", "r²SCAN+rVV10": -212.7, "r²SCAN": -235.9, "PBEsol": -164.4, "LDA": -234.9, "one-shot HSE06": -161.5}], "agreement": {"margin": 3.0, "all methods": {"on_each_member's_sign": {"agree": 3, "disagree": 0}, "on_each_pair's_order": {"agree": 3, "disagree": 0}}, "r²SCAN against r²SCAN+rVV10": {"on_each_member's_sign": {"agree": 3, "disagree": 0}, "on_each_pair's_order": {"agree": 3, "disagree": 0}, "mean_difference": -36.1, "mean_absolute_difference_as_percent_of_the_mean_size": 20.4, "mean_absolute_difference_in_changes_between_members_as_percent_of_their_mean_size": 4.3}, "PBEsol against r²SCAN+rVV10": {"on_each_member's_sign": {"agree": 3, "disagree": 0}, "on_each_pair's_order": {"agree": 3, "disagree": 0}, "mean_difference": -4.77, "mean_absolute_difference_as_percent_of_the_mean_size": 20.8, "mean_absolute_difference_in_changes_between_members_as_percent_of_their_mean_size": 19.9}, "LDA against r²SCAN+rVV10": {"on_each_member's_sign": {"agree": 3, "disagree": 0}, "on_each_pair's_order": {"agree": 3, "disagree": 0}, "mean_difference": -19.5, "mean_absolute_difference_as_percent_of_the_mean_size": 11.0, "mean_absolute_difference_in_changes_between_members_as_percent_of_their_mean_size": 2.3}, "one-shot HSE06 against r²SCAN+rVV10": {"on_each_member's_sign": {"agree": 3, "disagree": 0}, "on_each_pair's_order": {"agree": 3, "disagree": 0}, "mean_difference": -6.0, "mean_absolute_difference_as_percent_of_the_mean_size": 22.6, "mean_absolute_difference_in_changes_between_members_as_percent_of_their_mean_size": 20.6}}}, {"quantity": "the energy of the change from the bare film, against free HF and H2O at 0 K, in eV for each (O replaced by 2 F)", "methods_and_checks": ["Single points, in VASP unless another code is named, on r²SCAN+rVV10 structures that the learned potential PET-MAD searched, at 0 K with static nuclei. One-shot HSE06 is HSE06's energy and levels on r²SCAN+rVV10's orbitals, without self-consistency. It hasn't been checked against measurements. A search with twice the effort, from another seed, found a lower form, by over 0.02 J/m², in 3 of 34 films with an ending or moved ions that keep their phase. The largest gain was 0.09 J/m², or 8% of their mean surface energy. The records give the forms so found, but a film with no such start may have missed as much."], "members": [{"member": "1 × (O replaced by 2 F) on each face", "note": "The bare film that its change counts from is only metastable, 0.03 J/m² over one that has left the phase, in r²SCAN+rVV10.", "r²SCAN+rVV10": -2.627, "r²SCAN": -2.604, "PBEsol": -2.376, "LDA": -2.584, "one-shot HSE06": -2.471}, {"member": "2 × (O replaced by 2 F) on each face", "note": "The bare film that its change counts from is only metastable, 0.03 J/m² over one that has left the phase, in r²SCAN+rVV10.", "r²SCAN+rVV10": -2.281, "r²SCAN": -2.259, "PBEsol": -2.019, "LDA": -2.204, "one-shot HSE06": -2.094}, {"member": "4 × (O replaced by 2 F) on each face", "note": "A film that we count as having left this phase is 0.09 J/m² lower in r²SCAN+rVV10. The lowest form with which it passes our marks differs from those of the like films of HfO2 and ZrO2. The bare film that its change counts from is only metastable, 0.03 J/m² over one that has left the phase, in r²SCAN+rVV10.", "r²SCAN+rVV10": -1.829, "r²SCAN": -1.773, "PBEsol": -1.534, "LDA": -1.815, "one-shot HSE06": -1.548}], "agreement": {"margin": 0.03, "all methods": {"on_each_member's_sign": {"agree": 3, "disagree": 0}, "on_each_pair's_order": {"agree": 3, "disagree": 0}}, "r²SCAN against r²SCAN+rVV10": {"on_each_member's_sign": {"agree": 3, "disagree": 0}, "on_each_pair's_order": {"agree": 3, "disagree": 0}, "mean_difference": 0.0337, "mean_absolute_difference_as_percent_of_the_mean_size": 1.5, "mean_absolute_difference_in_changes_between_members_as_percent_of_their_mean_size": 4.3}, "PBEsol against r²SCAN+rVV10": {"on_each_member's_sign": {"agree": 3, "disagree": 0}, "on_each_pair's_order": {"agree": 3, "disagree": 0}, "mean_difference": 0.269, "mean_absolute_difference_as_percent_of_the_mean_size": 12.0, "mean_absolute_difference_in_changes_between_members_as_percent_of_their_mean_size": 5.5}, "LDA against r²SCAN+rVV10": {"on_each_member's_sign": {"agree": 3, "disagree": 0}, "on_each_pair's_order": {"agree": 3, "disagree": 0}, "mean_difference": 0.0447, "mean_absolute_difference_as_percent_of_the_mean_size": 2.0, "mean_absolute_difference_in_changes_between_members_as_percent_of_their_mean_size": 7.9}, "one-shot HSE06 against r²SCAN+rVV10": {"on_each_member's_sign": {"agree": 3, "disagree": 0}, "on_each_pair's_order": {"agree": 3, "disagree": 0}, "mean_difference": 0.208, "mean_absolute_difference_as_percent_of_the_mean_size": 9.3, "mean_absolute_difference_in_changes_between_members_as_percent_of_their_mean_size": 15.7}}}, {"quantity": "the mean surface energy of its two faces, against free NH3 and H2O at 0 K, in J/m²", "methods_and_checks": ["Single points, in VASP unless another code is named, on r²SCAN+rVV10 structures that the learned potential PET-MAD searched, at 0 K with static nuclei. One-shot HSE06 is HSE06's energy and levels on r²SCAN+rVV10's orbitals, without self-consistency. It hasn't been checked against measurements. A search with twice the effort, from another seed, found a lower form, by over 0.02 J/m², in 3 of 34 films with an ending or moved ions that keep their phase. The largest gain was 0.09 J/m², or 8% of their mean surface energy. The records give the forms so found, but a film with no such start may have missed as much."], "members": [{"member": "2 × (O replaced by NH) on each face", "note": "A film that we count as having left this phase is 0.03 J/m² lower in r²SCAN+rVV10. The bare film that its change counts from is only metastable, 0.03 J/m² over one that has left the phase, in r²SCAN+rVV10.", "r²SCAN+rVV10": 2.212, "r²SCAN": 2.002, "PBEsol": 1.878, "LDA": 2.108, "one-shot HSE06": 1.846}, {"member": "4 × (O replaced by NH) on each face", "note": "The bare film that its change counts from is only metastable, 0.03 J/m² over one that has left the phase, in r²SCAN+rVV10.", "r²SCAN+rVV10": 3.023, "r²SCAN": 2.807, "PBEsol": 2.554, "LDA": 2.837, "one-shot HSE06": 2.559}, {"member": "1 × (3 O replaced by 2 N) on each face", "note": "A film that we count as having left this phase is 0.03 J/m² lower in r²SCAN+rVV10. The bare film that its change counts from is only metastable, 0.03 J/m² over one that has left the phase, in r²SCAN+rVV10.", "r²SCAN+rVV10": 3.283, "r²SCAN": 2.985, "PBEsol": 2.781, "LDA": 3.205, "one-shot HSE06": 2.719}], "agreement": {"margin": 0.02, "all methods": {"on_each_member's_sign": {"agree": 3, "disagree": 0}, "on_each_pair's_order": {"agree": 3, "disagree": 0}}, "r²SCAN against r²SCAN+rVV10": {"on_each_member's_sign": {"agree": 3, "disagree": 0}, "on_each_pair's_order": {"agree": 3, "disagree": 0}, "mean_difference": -0.241, "mean_absolute_difference_as_percent_of_the_mean_size": 8.5, "mean_absolute_difference_in_changes_between_members_as_percent_of_their_mean_size": 8.2}, "PBEsol against r²SCAN+rVV10": {"on_each_member's_sign": {"agree": 3, "disagree": 0}, "on_each_pair's_order": {"agree": 3, "disagree": 0}, "mean_difference": -0.435, "mean_absolute_difference_as_percent_of_the_mean_size": 15.3, "mean_absolute_difference_in_changes_between_members_as_percent_of_their_mean_size": 15.7}, "LDA against r²SCAN+rVV10": {"on_each_member's_sign": {"agree": 3, "disagree": 0}, "on_each_pair's_order": {"agree": 3, "disagree": 0}, "mean_difference": -0.123, "mean_absolute_difference_as_percent_of_the_mean_size": 4.3, "mean_absolute_difference_in_changes_between_members_as_percent_of_their_mean_size": 10.1}, "one-shot HSE06 against r²SCAN+rVV10": {"on_each_member's_sign": {"agree": 3, "disagree": 0}, "on_each_pair's_order": {"agree": 3, "disagree": 0}, "mean_difference": -0.465, "mean_absolute_difference_as_percent_of_the_mean_size": 16.4, "mean_absolute_difference_in_changes_between_members_as_percent_of_their_mean_size": 18.5}}}, {"quantity": "the film's energy over the compound's usual crystal, against free NH3 and H2O at 0 K, in meV per cation", "methods_and_checks": ["Single points, in VASP unless another code is named, on r²SCAN+rVV10 structures that the learned potential PET-MAD searched, at 0 K with static nuclei. One-shot HSE06 is HSE06's energy and levels on r²SCAN+rVV10's orbitals, without self-consistency. It hasn't been checked against measurements. A search with twice the effort, from another seed, found a lower form, by over 0.02 J/m², in 3 of 34 films with an ending or moved ions that keep their phase. The largest gain was 0.09 J/m², or 8% of their mean surface energy. The records give the forms so found, but a film with no such start may have missed as much."], "members": [{"member": "2 × (O replaced by NH) on each face", "note": "A film that we count as having left this phase is 0.03 J/m² lower in r²SCAN+rVV10. The bare film that its change counts from is only metastable, 0.03 J/m² over one that has left the phase, in r²SCAN+rVV10.", "r²SCAN+rVV10": 717.2, "r²SCAN": 677.5, "PBEsol": 635.2, "LDA": 677.8, "one-shot HSE06": 645.3}, {"member": "4 × (O replaced by NH) on each face", "note": "The bare film that its change counts from is only metastable, 0.03 J/m² over one that has left the phase, in r²SCAN+rVV10.", "r²SCAN+rVV10": 945.6, "r²SCAN": 904.1, "PBEsol": 825.2, "LDA": 882.8, "one-shot HSE06": 846.0}, {"member": "1 × (3 O replaced by 2 N) on each face", "note": "A film that we count as having left this phase is 0.03 J/m² lower in r²SCAN+rVV10. The bare film that its change counts from is only metastable, 0.03 J/m² over one that has left the phase, in r²SCAN+rVV10.", "r²SCAN+rVV10": 1018.6, "r²SCAN": 954.0, "PBEsol": 889.3, "LDA": 986.4, "one-shot HSE06": 891.0}], "agreement": {"margin": 3.0, "all methods": {"on_each_member's_sign": {"agree": 3, "disagree": 0}, "on_each_pair's_order": {"agree": 3, "disagree": 0}}, "r²SCAN against r²SCAN+rVV10": {"on_each_member's_sign": {"agree": 3, "disagree": 0}, "on_each_pair's_order": {"agree": 3, "disagree": 0}, "mean_difference": -48.6, "mean_absolute_difference_as_percent_of_the_mean_size": 5.4, "mean_absolute_difference_in_changes_between_members_as_percent_of_their_mean_size": 8.3}, "PBEsol against r²SCAN+rVV10": {"on_each_member's_sign": {"agree": 3, "disagree": 0}, "on_each_pair's_order": {"agree": 3, "disagree": 0}, "mean_difference": -111.0, "mean_absolute_difference_as_percent_of_the_mean_size": 12.4, "mean_absolute_difference_in_changes_between_members_as_percent_of_their_mean_size": 15.7}, "LDA against r²SCAN+rVV10": {"on_each_member's_sign": {"agree": 3, "disagree": 0}, "on_each_pair's_order": {"agree": 3, "disagree": 0}, "mean_difference": -44.8, "mean_absolute_difference_as_percent_of_the_mean_size": 5.0, "mean_absolute_difference_in_changes_between_members_as_percent_of_their_mean_size": 10.2}, "one-shot HSE06 against r²SCAN+rVV10": {"on_each_member's_sign": {"agree": 3, "disagree": 0}, "on_each_pair's_order": {"agree": 3, "disagree": 0}, "mean_difference": -99.7, "mean_absolute_difference_as_percent_of_the_mean_size": 11.2, "mean_absolute_difference_in_changes_between_members_as_percent_of_their_mean_size": 18.5}}}, {"quantity": "the energy of the change from the bare film, against free NH3 and H2O at 0 K, in eV for each (O replaced by NH)", "methods_and_checks": ["Single points, in VASP unless another code is named, on r²SCAN+rVV10 structures that the learned potential PET-MAD searched, at 0 K with static nuclei. One-shot HSE06 is HSE06's energy and levels on r²SCAN+rVV10's orbitals, without self-consistency. It hasn't been checked against measurements. A search with twice the effort, from another seed, found a lower form, by over 0.02 J/m², in 3 of 34 films with an ending or moved ions that keep their phase. The largest gain was 0.09 J/m², or 8% of their mean surface energy. The records give the forms so found, but a film with no such start may have missed as much."], "members": [{"member": "2 × (O replaced by NH) on each face", "note": "A film that we count as having left this phase is 0.03 J/m² lower in r²SCAN+rVV10. The bare film that its change counts from is only metastable, 0.03 J/m² over one that has left the phase, in r²SCAN+rVV10.", "r²SCAN+rVV10": 0.991, "r²SCAN": 1.022, "PBEsol": 0.931, "LDA": 0.934, "one-shot HSE06": 0.937}, {"member": "4 × (O replaced by NH) on each face", "note": "The bare film that its change counts from is only metastable, 0.03 J/m² over one that has left the phase, in r²SCAN+rVV10.", "r²SCAN+rVV10": 1.066, "r²SCAN": 1.077, "PBEsol": 0.94, "LDA": 0.98, "one-shot HSE06": 0.97}], "agreement": {"margin": 0.03, "all methods": {"on_each_member's_sign": {"agree": 2, "disagree": 0}, "on_each_pair's_order": {"agree": 0, "disagree": 0, "too_close_to_tell": 1}}, "r²SCAN against r²SCAN+rVV10": {"on_each_member's_sign": {"agree": 2, "disagree": 0}, "on_each_pair's_order": {"agree": 1, "disagree": 0}, "mean_difference": 0.021, "mean_absolute_difference_as_percent_of_the_mean_size": 2.0, "mean_absolute_difference_in_changes_between_members_as_percent_of_their_mean_size": 26.7}, "PBEsol against r²SCAN+rVV10": {"on_each_member's_sign": {"agree": 2, "disagree": 0}, "on_each_pair's_order": {"agree": 0, "disagree": 0, "too_close_to_tell": 1}, "mean_difference": -0.093, "mean_absolute_difference_as_percent_of_the_mean_size": 9.0, "mean_absolute_difference_in_changes_between_members_as_percent_of_their_mean_size": 88.0}, "LDA against r²SCAN+rVV10": {"on_each_member's_sign": {"agree": 2, "disagree": 0}, "on_each_pair's_order": {"agree": 1, "disagree": 0}, "mean_difference": -0.0715, "mean_absolute_difference_as_percent_of_the_mean_size": 7.0, "mean_absolute_difference_in_changes_between_members_as_percent_of_their_mean_size": 38.7}, "one-shot HSE06 against r²SCAN+rVV10": {"on_each_member's_sign": {"agree": 2, "disagree": 0}, "on_each_pair's_order": {"agree": 1, "disagree": 0}, "mean_difference": -0.075, "mean_absolute_difference_as_percent_of_the_mean_size": 7.3, "mean_absolute_difference_in_changes_between_members_as_percent_of_their_mean_size": 56.0}}}, {"quantity": "the mean surface energy of its two faces, against free O2 at 0 K, in J/m²", "methods_and_checks": ["Single points, in VASP unless another code is named, on r²SCAN+rVV10 structures that the learned potential PET-MAD searched, at 0 K with static nuclei. One-shot HSE06 is HSE06's energy and levels on r²SCAN+rVV10's orbitals, without self-consistency. It hasn't been checked against measurements. A search with twice the effort, from another seed, found a lower form, by over 0.02 J/m², in 3 of 34 films with an ending or moved ions that keep their phase. The largest gain was 0.09 J/m², or 8% of their mean surface energy. The records give the forms so found, but a film with no such start may have missed as much."], "members": [{"member": "1 × (O added as a peroxide) on each face", "note": "The bare film that its change counts from is only metastable, 0.03 J/m² over one that has left the phase, in r²SCAN+rVV10.", "r²SCAN+rVV10": 1.461, "r²SCAN": 1.26, "PBEsol": 1.149, "LDA": 1.266, "one-shot HSE06": 1.183}, {"member": "4 × (O added as a peroxide) on each face", "note": "A film that we count as having left this phase is 0.08 J/m² lower in r²SCAN+rVV10. The bare film that its change counts from is only metastable, 0.03 J/m² over one that has left the phase, in r²SCAN+rVV10.", "r²SCAN+rVV10": 2.151, "r²SCAN": 2.047, "PBEsol": 1.764, "LDA": 1.572, "one-shot HSE06": 2.131}], "agreement": {"margin": 0.02, "all methods": {"on_each_member's_sign": {"agree": 2, "disagree": 0}, "on_each_pair's_order": {"agree": 1, "disagree": 0}}, "r²SCAN against r²SCAN+rVV10": {"on_each_member's_sign": {"agree": 2, "disagree": 0}, "on_each_pair's_order": {"agree": 1, "disagree": 0}, "mean_difference": -0.152, "mean_absolute_difference_as_percent_of_the_mean_size": 8.4, "mean_absolute_difference_in_changes_between_members_as_percent_of_their_mean_size": 14.1}, "PBEsol against r²SCAN+rVV10": {"on_each_member's_sign": {"agree": 2, "disagree": 0}, "on_each_pair's_order": {"agree": 1, "disagree": 0}, "mean_difference": -0.349, "mean_absolute_difference_as_percent_of_the_mean_size": 19.4, "mean_absolute_difference_in_changes_between_members_as_percent_of_their_mean_size": 10.9}, "LDA against r²SCAN+rVV10": {"on_each_member's_sign": {"agree": 2, "disagree": 0}, "on_each_pair's_order": {"agree": 1, "disagree": 0}, "mean_difference": -0.387, "mean_absolute_difference_as_percent_of_the_mean_size": 21.4, "mean_absolute_difference_in_changes_between_members_as_percent_of_their_mean_size": 55.7}, "one-shot HSE06 against r²SCAN+rVV10": {"on_each_member's_sign": {"agree": 2, "disagree": 0}, "on_each_pair's_order": {"agree": 1, "disagree": 0}, "mean_difference": -0.149, "mean_absolute_difference_as_percent_of_the_mean_size": 8.3, "mean_absolute_difference_in_changes_between_members_as_percent_of_their_mean_size": 37.4}}}, {"quantity": "the film's energy over the compound's usual crystal, against free O2 at 0 K, in meV per cation", "methods_and_checks": ["Single points, in VASP unless another code is named, on r²SCAN+rVV10 structures that the learned potential PET-MAD searched, at 0 K with static nuclei. One-shot HSE06 is HSE06's energy and levels on r²SCAN+rVV10's orbitals, without self-consistency. It hasn't been checked against measurements. A search with twice the effort, from another seed, found a lower form, by over 0.02 J/m², in 3 of 34 films with an ending or moved ions that keep their phase. The largest gain was 0.09 J/m², or 8% of their mean surface energy. The records give the forms so found, but a film with no such start may have missed as much."], "members": [{"member": "1 × (O added as a peroxide) on each face", "note": "The bare film that its change counts from is only metastable, 0.03 J/m² over one that has left the phase, in r²SCAN+rVV10.", "r²SCAN+rVV10": 506.0, "r²SCAN": 468.5, "PBEsol": 429.9, "LDA": 440.8, "one-shot HSE06": 458.9}, {"member": "4 × (O added as a peroxide) on each face", "note": "A film that we count as having left this phase is 0.08 J/m² lower in r²SCAN+rVV10. The bare film that its change counts from is only metastable, 0.03 J/m² over one that has left the phase, in r²SCAN+rVV10.", "r²SCAN+rVV10": 700.2, "r²SCAN": 690.1, "PBEsol": 603.1, "LDA": 527.0, "one-shot HSE06": 725.4}], "agreement": {"margin": 3.0, "all methods": {"on_each_member's_sign": {"agree": 2, "disagree": 0}, "on_each_pair's_order": {"agree": 1, "disagree": 0}}, "r²SCAN against r²SCAN+rVV10": {"on_each_member's_sign": {"agree": 2, "disagree": 0}, "on_each_pair's_order": {"agree": 1, "disagree": 0}, "mean_difference": -23.8, "mean_absolute_difference_as_percent_of_the_mean_size": 3.9, "mean_absolute_difference_in_changes_between_members_as_percent_of_their_mean_size": 14.1}, "PBEsol against r²SCAN+rVV10": {"on_each_member's_sign": {"agree": 2, "disagree": 0}, "on_each_pair's_order": {"agree": 1, "disagree": 0}, "mean_difference": -86.6, "mean_absolute_difference_as_percent_of_the_mean_size": 14.4, "mean_absolute_difference_in_changes_between_members_as_percent_of_their_mean_size": 10.8}, "LDA against r²SCAN+rVV10": {"on_each_member's_sign": {"agree": 2, "disagree": 0}, "on_each_pair's_order": {"agree": 1, "disagree": 0}, "mean_difference": -119.0, "mean_absolute_difference_as_percent_of_the_mean_size": 19.8, "mean_absolute_difference_in_changes_between_members_as_percent_of_their_mean_size": 55.6}, "one-shot HSE06 against r²SCAN+rVV10": {"on_each_member's_sign": {"agree": 2, "disagree": 0}, "on_each_pair's_order": {"agree": 1, "disagree": 0}, "mean_difference": -11.0, "mean_absolute_difference_as_percent_of_the_mean_size": 6.0, "mean_absolute_difference_in_changes_between_members_as_percent_of_their_mean_size": 37.2}}}, {"quantity": "the energy of the change from the bare film, against free O2 at 0 K, in eV for each (O added as a peroxide)", "methods_and_checks": ["Single points, in VASP unless another code is named, on r²SCAN+rVV10 structures that the learned potential PET-MAD searched, at 0 K with static nuclei. One-shot HSE06 is HSE06's energy and levels on r²SCAN+rVV10's orbitals, without self-consistency. It hasn't been checked against measurements. A search with twice the effort, from another seed, found a lower form, by over 0.02 J/m², in 3 of 34 films with an ending or moved ions that keep their phase. The largest gain was 0.09 J/m², or 8% of their mean surface energy. The records give the forms so found, but a film with no such start may have missed as much."], "members": [{"member": "1 × (O added as a peroxide) on each face", "note": "The bare film that its change counts from is only metastable, 0.03 J/m² over one that has left the phase, in r²SCAN+rVV10.", "r²SCAN+rVV10": -0.13, "r²SCAN": -0.046, "PBEsol": -0.192, "LDA": -0.502, "one-shot HSE06": 0.01}, {"member": "4 × (O added as a peroxide) on each face", "note": "A film that we count as having left this phase is 0.08 J/m² lower in r²SCAN+rVV10. The bare film that its change counts from is only metastable, 0.03 J/m² over one that has left the phase, in r²SCAN+rVV10.", "r²SCAN+rVV10": 0.453, "r²SCAN": 0.542, "PBEsol": 0.385, "LDA": 0.09, "one-shot HSE06": 0.669}], "agreement": {"margin": 0.03, "all methods": {"on_each_member's_sign": {"agree": 1, "disagree": 0, "too_close_to_tell": 1}, "on_each_pair's_order": {"agree": 1, "disagree": 0}}, "r²SCAN against r²SCAN+rVV10": {"on_each_member's_sign": {"agree": 2, "disagree": 0}, "on_each_pair's_order": {"agree": 1, "disagree": 0}, "mean_difference": 0.0865, "mean_absolute_difference_as_percent_of_the_mean_size": 29.7, "mean_absolute_difference_in_changes_between_members_as_percent_of_their_mean_size": 0.9}, "PBEsol against r²SCAN+rVV10": {"on_each_member's_sign": {"agree": 2, "disagree": 0}, "on_each_pair's_order": {"agree": 1, "disagree": 0}, "mean_difference": -0.065, "mean_absolute_difference_as_percent_of_the_mean_size": 22.3, "mean_absolute_difference_in_changes_between_members_as_percent_of_their_mean_size": 1.0}, "LDA against r²SCAN+rVV10": {"on_each_member's_sign": {"agree": 2, "disagree": 0}, "on_each_pair's_order": {"agree": 1, "disagree": 0}, "mean_difference": -0.367, "mean_absolute_difference_as_percent_of_the_mean_size": 126.1, "mean_absolute_difference_in_changes_between_members_as_percent_of_their_mean_size": 1.5}, "one-shot HSE06 against r²SCAN+rVV10": {"on_each_member's_sign": {"agree": 1, "disagree": 0, "too_close_to_tell": 1}, "on_each_pair's_order": {"agree": 1, "disagree": 0}, "mean_difference": 0.178, "mean_absolute_difference_as_percent_of_the_mean_size": 61.1, "mean_absolute_difference_in_changes_between_members_as_percent_of_their_mean_size": 13.0}}}]}